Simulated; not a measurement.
{"series": "XPS shifts: single H atoms in oxygen vacancies in amorphous InGaZnO₄ (cooled at 3 K/ps)", "what_changes": "the site", "about": "These values are gathered from the members' own records, and the series may have further members that aren't given here. A pair of members is compared in the methods that have both. The methods disagree on it if two put it in opposite orders, each by more than any stated margin, and it's otherwise too close to tell if one is within that margin. Signs are counted likewise. A percentage is null where the mean size is within the margin. Agreement between methods doesn't show that they're right.", "quantities": [{"quantity": "the change from the perfect film in the mean initial-state shift of the O within 4 Å of the defect at charge −1 (with two electrons trapped on metals), in eV", "methods_and_checks": ["Plane-wave PAW DFT in VASP 6.6.1, with the potentials In_d, Ga_d_GW, Zn, O and H, at 450 eV, in a periodic amorphous cell of about 72 metal atoms, made self-consistent at the one k-point (¼, ¼, ¼). Each run begins with a rough one in PBEsol, which in a charged cell gives a BRMIX warning, as it starts from neutral atoms. Every run is a single point at a structure that r²SCAN relaxed in our DFT code, in a cell that a learned potential had quenched. A defect's structure is a minimum from a search about one site. It needn't be the lowest there, nor its charge the stable one. The cell has one defect for about 100 O, and a uniform background cancels any charge. Its O are matched to the perfect film's by the least movement, which also names any vacant site, and a distance from the defect is from the nearest of that site and its H. r²SCAN and LAK are meta-GGAs, and HSE06 is a screened hybrid. A shift is a core electron's binding energy, as XPS sees it, less its element's mean in the perfect cell. An initial-state shift has no hole, and is that of the depth of r²SCAN's 1s level, for the metals too. A shift with the hole comes from the cost in total energy of taking an electron from one atom's O 1s, In 3d, Ga 2p or Zn 2p shell and out of the cell, while the valence electrons relax, without spin, and the atoms and the other core electrons are held. That cost less the 1s level's depth is set against its mean over eight O, or two atoms of that metal, drawn at random from the perfect cell, and the difference is added to the initial-state shift. A defect's cell is aligned with the perfect one on the levels of the half of the atoms that lie furthest from the defect. The atoms described are any hydroxyl's O, the nearest metal to any H on metal and, where electrons are trapped, the nearby metal or pair of metals whose spheres gain most s electrons in r²SCAN. Beside an H, those must also match the metals that hold the electrons in our DFT code. If that leaves no O or no metal, the most changed one is added, which is that within 4 Å whose 1s level the defect moves most, up or down. In, Ga and Zn count as bonded to O within 2.65, 2.35 and 2.5 Å, and to H within 2.45, 2.2 and 2.25, and H to O within 1.3. An initial-state shift can have the wrong sign beside a defect: in our first 450 or so defects, r²SCAN's hole added 0.4 to 1.0 eV at a hydroxyl, and took 0.3 to 1.0 eV from a metal with trapped electrons, 0.2 ± 0.1 from a hydride's metal and 0.1 ± 0.2 from an O beside a vacancy. Beside a charged defect that was alone, with no free carriers, the shifts would be roughly 0.2 eV higher for each positive charge and lower for each negative one, which can be 100% of them, and that isn't added. The few drawn atoms leave the zero of the shifts with a hole unsure by about 0.04 eV, or 8% of a shift of 0.5 eV. In five defects' cells, a cutoff of 600 eV or four k-points moved r²SCAN's shifts by at most 0.01 eV, or 2% of their mean size. Between gases, such shifts were within about 5% of those of PySCF with all electrons, though each metal had only two or three gases. No larger cell was tried, and no second code has repeated a film. Against hydroxyls' measured O 1s shifts in eight crystalline hydroxides and oxyhydroxides, r²SCAN's were 14% (0.16 eV) off on average, mostly too small, which passes our bar of 25%. LAK's and HSE06's were 12% off. In amorphous InGaZnO₄, ZnGa₂O₄ and ZnAl₂O₄, seven separations of O 1s from a metal's line, less the same in that metal's own oxide, were 92% (0.23 eV) off in r²SCAN, which misses that bar, though the sources themselves scatter by 0.1 to 0.3 eV. The shifts of metal–metal bonds in GaSe and InSe had the right sign and were 33% too small, but are too few for a test. No shift at a vacancy or a hydride was checked."], "members": [{"member": "cell 1, site 100", "note": "Its form is shallow in r²SCAN, and may ionise in a larger cell. Its form lies over another that a wider search found at its site. Its form is of a sort that in HSE06 is almost never as stable as charge +1, except in Ga-rich films with no In.", "r²SCAN": -0.06}, {"member": "cell 1, site 100, from a later search", "note": "Its form is of a sort that in HSE06 is almost never as stable as charge +1, except in Ga-rich films with no In.", "r²SCAN": -0.09}, {"member": "cell 1, site 120", "note": "Its form is shallow in r²SCAN, and may ionise in a larger cell. Its form lies over another that a wider search found at its site. Its form is of a sort that in HSE06 is almost never as stable as charge +1, except in Ga-rich films with no In.", "r²SCAN": -0.11}, {"member": "cell 1, site 120, from a later search", "note": "Its form lies over another that a wider search found at its site. Its form is of a sort that in HSE06 is almost never as stable as charge +1, except in Ga-rich films with no In.", "r²SCAN": -0.07}, {"member": "cell 1, site 140", "note": "Its form leaves a lasting rearrangement of the film. Its form lies over another that a wider search found at its site. Its form is of a sort that in HSE06 is almost never as stable as charge +1, except in Ga-rich films with no In.", "r²SCAN": -0.16}, {"member": "cell 2, site 154", "note": "Its form lies over another that a wider search found at its site. Its form is of a sort that in HSE06 is almost never as stable as charge +1, except in Ga-rich films with no In.", "r²SCAN": -0.2}, {"member": "cell 2, site 90", "note": "Its form is shallow in r²SCAN, and may ionise in a larger cell. Its form lies over another that a wider search found at its site. Its form is of a sort that in HSE06 is almost never as stable as charge +1, except in Ga-rich films with no In.", "r²SCAN": -0.11}, {"member": "cell 2, site 92", "note": "Its form lies over another that a wider search found at its site. Its form is of a sort that in HSE06 is almost never as stable as charge +1, except in Ga-rich films with no In.", "r²SCAN": -0.04}, {"member": "cell 3, site 111", "note": "Its form lies over another that a wider search found at its site. Its form is of a sort that in HSE06 is almost never as stable as charge +1, except in Ga-rich films with no In.", "r²SCAN": 0.04}, {"member": "cell 3, site 111, from a later search", "note": "Its form is shallow in r²SCAN, and may ionise in a larger cell. Its form is of a sort that in HSE06 is almost never as stable as charge +1, except in Ga-rich films with no In.", "r²SCAN": -0.05}, {"member": "cell 3, site 72", "note": "Its form is shallow in r²SCAN, and may ionise in a larger cell. Its form lies over another that a wider search found at its site. Its form is of a sort that in HSE06 is almost never as stable as charge +1, except in Ga-rich films with no In.", "r²SCAN": -0.21}, {"member": "cell 3, site 85", "note": "Its form is shallow in r²SCAN, and may ionise in a larger cell. Its form lies over another that a wider search found at its site. Its form is of a sort that in HSE06 is almost never as stable as charge +1, except in Ga-rich films with no In.", "r²SCAN": -0.16}, {"member": "cell 3, site 85, from a later search", "note": "Its form is shallow in r²SCAN, and may ionise in a larger cell. Its form is of a sort that in HSE06 is almost never as stable as charge +1, except in Ga-rich films with no In.", "r²SCAN": -0.08}, {"member": "cell 4, site 108", "note": "Its form is of a sort that in HSE06 is almost never as stable as charge +1, except in Ga-rich films with no In.", "r²SCAN": -0.15}, {"member": "cell 4, site 151", "note": "Its form is shallow in r²SCAN, and may ionise in a larger cell. Its form lies over another that a wider search found at its site. Its form is of a sort that in HSE06 is almost never as stable as charge +1, except in Ga-rich films with no In.", "r²SCAN": -0.13}, {"member": "cell 4, site 151, from a later search", "note": "Its form is of a sort that in HSE06 is almost never as stable as charge +1, except in Ga-rich films with no In.", "r²SCAN": -0.13}, {"member": "cell 4, site 88", "note": "Its form is shallow in r²SCAN, and may ionise in a larger cell. Its form lies over another that a wider search found at its site. Its form is of a sort that in HSE06 is almost never as stable as charge +1, except in Ga-rich films with no In.", "r²SCAN": -0.16}, {"member": "cell 4, site 88, from a later search", "note": "Its form is of a sort that in HSE06 is almost never as stable as charge +1, except in Ga-rich films with no In.", "r²SCAN": -0.13}, {"member": "cell 5, site 112", "note": "Its form is of a sort that in HSE06 is almost never as stable as charge +1, except in Ga-rich films with no In.", "r²SCAN": 0.09}, {"member": "cell 5, site 127", "note": "Its form lies over another that a wider search found at its site. Its form is of a sort that in HSE06 is almost never as stable as charge +1, except in Ga-rich films with no In.", "r²SCAN": -0.04}, {"member": "cell 5, site 127, from a later search", "note": "Its form is shallow in r²SCAN, and may ionise in a larger cell. Its form is of a sort that in HSE06 is almost never as stable as charge +1, except in Ga-rich films with no In.", "r²SCAN": -0.1}, {"member": "cell 5, site 91", "note": "Its form lies over another that a wider search found at its site. Its form is of a sort that in HSE06 is almost never as stable as charge +1, except in Ga-rich films with no In.", "r²SCAN": -0.14}, {"member": "cell 6, site 148", "note": "Its form is of a sort that in HSE06 is almost never as stable as charge +1, except in Ga-rich films with no In.", "r²SCAN": -0.12}, {"member": "cell 6, site 88", "note": "Its form is shallow in r²SCAN, and may ionise in a larger cell. Its form is of a sort that in HSE06 is almost never as stable as charge +1, except in Ga-rich films with no In.", "r²SCAN": -0.02}, {"member": "cell 6, site 91", "note": "Its form leaves a lasting rearrangement of the film. Its form is of a sort that in HSE06 is almost never as stable as charge +1, except in Ga-rich films with no In.", "r²SCAN": -0.09}, {"member": "cell 7, site 105", "note": "Its form is shallow in r²SCAN, and may ionise in a larger cell. Its form lies over another that a wider search found at its site. Its form is of a sort that in HSE06 is almost never as stable as charge +1, except in Ga-rich films with no In.", "r²SCAN": -0.21}, {"member": "cell 7, site 75", "note": "Its form leaves a lasting rearrangement of the film. Its form lies over another that a wider search found at its site. Its form is of a sort that in HSE06 is almost never as stable as charge +1, except in Ga-rich films with no In.", "r²SCAN": -0.08}, {"member": "cell 8, site 166", "note": "Its form is of a sort that in HSE06 is almost never as stable as charge +1, except in Ga-rich films with no In.", "r²SCAN": 0.0}, {"member": "cell 8, site 93", "note": "Its form is shallow in r²SCAN, and may ionise in a larger cell. Its form is of a sort that in HSE06 is almost never as stable as charge +1, except in Ga-rich films with no In.", "r²SCAN": -0.1}]}, {"quantity": "the change from the perfect film in the number of the cell's O with an initial-state shift of over +0.8 eV at charge −1 (with two electrons trapped on metals)", "methods_and_checks": ["Plane-wave PAW DFT in VASP 6.6.1, with the potentials In_d, Ga_d_GW, Zn, O and H, at 450 eV, in a periodic amorphous cell of about 72 metal atoms, made self-consistent at the one k-point (¼, ¼, ¼). Each run begins with a rough one in PBEsol, which in a charged cell gives a BRMIX warning, as it starts from neutral atoms. Every run is a single point at a structure that r²SCAN relaxed in our DFT code, in a cell that a learned potential had quenched. A defect's structure is a minimum from a search about one site. It needn't be the lowest there, nor its charge the stable one. The cell has one defect for about 100 O, and a uniform background cancels any charge. Its O are matched to the perfect film's by the least movement, which also names any vacant site, and a distance from the defect is from the nearest of that site and its H. r²SCAN and LAK are meta-GGAs, and HSE06 is a screened hybrid. A shift is a core electron's binding energy, as XPS sees it, less its element's mean in the perfect cell. An initial-state shift has no hole, and is that of the depth of r²SCAN's 1s level, for the metals too. A shift with the hole comes from the cost in total energy of taking an electron from one atom's O 1s, In 3d, Ga 2p or Zn 2p shell and out of the cell, while the valence electrons relax, without spin, and the atoms and the other core electrons are held. That cost less the 1s level's depth is set against its mean over eight O, or two atoms of that metal, drawn at random from the perfect cell, and the difference is added to the initial-state shift. A defect's cell is aligned with the perfect one on the levels of the half of the atoms that lie furthest from the defect. The atoms described are any hydroxyl's O, the nearest metal to any H on metal and, where electrons are trapped, the nearby metal or pair of metals whose spheres gain most s electrons in r²SCAN. Beside an H, those must also match the metals that hold the electrons in our DFT code. If that leaves no O or no metal, the most changed one is added, which is that within 4 Å whose 1s level the defect moves most, up or down. In, Ga and Zn count as bonded to O within 2.65, 2.35 and 2.5 Å, and to H within 2.45, 2.2 and 2.25, and H to O within 1.3. An initial-state shift can have the wrong sign beside a defect: in our first 450 or so defects, r²SCAN's hole added 0.4 to 1.0 eV at a hydroxyl, and took 0.3 to 1.0 eV from a metal with trapped electrons, 0.2 ± 0.1 from a hydride's metal and 0.1 ± 0.2 from an O beside a vacancy. Beside a charged defect that was alone, with no free carriers, the shifts would be roughly 0.2 eV higher for each positive charge and lower for each negative one, which can be 100% of them, and that isn't added. The few drawn atoms leave the zero of the shifts with a hole unsure by about 0.04 eV, or 8% of a shift of 0.5 eV. In five defects' cells, a cutoff of 600 eV or four k-points moved r²SCAN's shifts by at most 0.01 eV, or 2% of their mean size. Between gases, such shifts were within about 5% of those of PySCF with all electrons, though each metal had only two or three gases. No larger cell was tried, and no second code has repeated a film. Against hydroxyls' measured O 1s shifts in eight crystalline hydroxides and oxyhydroxides, r²SCAN's were 14% (0.16 eV) off on average, mostly too small, which passes our bar of 25%. LAK's and HSE06's were 12% off. In amorphous InGaZnO₄, ZnGa₂O₄ and ZnAl₂O₄, seven separations of O 1s from a metal's line, less the same in that metal's own oxide, were 92% (0.23 eV) off in r²SCAN, which misses that bar, though the sources themselves scatter by 0.1 to 0.3 eV. The shifts of metal–metal bonds in GaSe and InSe had the right sign and were 33% too small, but are too few for a test. No shift at a vacancy or a hydride was checked."], "members": [{"member": "cell 1, site 100", "note": "Its form is shallow in r²SCAN, and may ionise in a larger cell. Its form lies over another that a wider search found at its site. Its form is of a sort that in HSE06 is almost never as stable as charge +1, except in Ga-rich films with no In.", "r²SCAN": 0.0}, {"member": "cell 1, site 100, from a later search", "note": "Its form is of a sort that in HSE06 is almost never as stable as charge +1, except in Ga-rich films with no In.", "r²SCAN": 0.0}, {"member": "cell 1, site 120", "note": "Its form is shallow in r²SCAN, and may ionise in a larger cell. Its form lies over another that a wider search found at its site. Its form is of a sort that in HSE06 is almost never as stable as charge +1, except in Ga-rich films with no In.", "r²SCAN": 1.0}, {"member": "cell 1, site 120, from a later search", "note": "Its form lies over another that a wider search found at its site. Its form is of a sort that in HSE06 is almost never as stable as charge +1, except in Ga-rich films with no In.", "r²SCAN": 2.0}, {"member": "cell 1, site 140", "note": "Its form leaves a lasting rearrangement of the film. Its form lies over another that a wider search found at its site. Its form is of a sort that in HSE06 is almost never as stable as charge +1, except in Ga-rich films with no In.", "r²SCAN": -1.0}, {"member": "cell 2, site 154", "note": "Its form lies over another that a wider search found at its site. Its form is of a sort that in HSE06 is almost never as stable as charge +1, except in Ga-rich films with no In.", "r²SCAN": -3.0}, {"member": "cell 2, site 90", "note": "Its form is shallow in r²SCAN, and may ionise in a larger cell. Its form lies over another that a wider search found at its site. Its form is of a sort that in HSE06 is almost never as stable as charge +1, except in Ga-rich films with no In.", "r²SCAN": 0.0}, {"member": "cell 2, site 92", "note": "Its form lies over another that a wider search found at its site. Its form is of a sort that in HSE06 is almost never as stable as charge +1, except in Ga-rich films with no In.", "r²SCAN": -1.0}, {"member": "cell 3, site 111", "note": "Its form lies over another that a wider search found at its site. Its form is of a sort that in HSE06 is almost never as stable as charge +1, except in Ga-rich films with no In.", "r²SCAN": 0.0}, {"member": "cell 3, site 111, from a later search", "note": "Its form is shallow in r²SCAN, and may ionise in a larger cell. Its form is of a sort that in HSE06 is almost never as stable as charge +1, except in Ga-rich films with no In.", "r²SCAN": 0.0}, {"member": "cell 3, site 72", "note": "Its form is shallow in r²SCAN, and may ionise in a larger cell. Its form lies over another that a wider search found at its site. Its form is of a sort that in HSE06 is almost never as stable as charge +1, except in Ga-rich films with no In.", "r²SCAN": 0.0}, {"member": "cell 3, site 85", "note": "Its form is shallow in r²SCAN, and may ionise in a larger cell. Its form lies over another that a wider search found at its site. Its form is of a sort that in HSE06 is almost never as stable as charge +1, except in Ga-rich films with no In.", "r²SCAN": 1.0}, {"member": "cell 3, site 85, from a later search", "note": "Its form is shallow in r²SCAN, and may ionise in a larger cell. Its form is of a sort that in HSE06 is almost never as stable as charge +1, except in Ga-rich films with no In.", "r²SCAN": 0.0}, {"member": "cell 4, site 108", "note": "Its form is of a sort that in HSE06 is almost never as stable as charge +1, except in Ga-rich films with no In.", "r²SCAN": 0.0}, {"member": "cell 4, site 151", "note": "Its form is shallow in r²SCAN, and may ionise in a larger cell. Its form lies over another that a wider search found at its site. Its form is of a sort that in HSE06 is almost never as stable as charge +1, except in Ga-rich films with no In.", "r²SCAN": -1.0}, {"member": "cell 4, site 151, from a later search", "note": "Its form is of a sort that in HSE06 is almost never as stable as charge +1, except in Ga-rich films with no In.", "r²SCAN": -1.0}, {"member": "cell 4, site 88", "note": "Its form is shallow in r²SCAN, and may ionise in a larger cell. Its form lies over another that a wider search found at its site. Its form is of a sort that in HSE06 is almost never as stable as charge +1, except in Ga-rich films with no In.", "r²SCAN": -1.0}, {"member": "cell 4, site 88, from a later search", "note": "Its form is of a sort that in HSE06 is almost never as stable as charge +1, except in Ga-rich films with no In.", "r²SCAN": -1.0}, {"member": "cell 5, site 112", "note": "Its form is of a sort that in HSE06 is almost never as stable as charge +1, except in Ga-rich films with no In.", "r²SCAN": 1.0}, {"member": "cell 5, site 127", "note": "Its form lies over another that a wider search found at its site. Its form is of a sort that in HSE06 is almost never as stable as charge +1, except in Ga-rich films with no In.", "r²SCAN": 0.0}, {"member": "cell 5, site 127, from a later search", "note": "Its form is shallow in r²SCAN, and may ionise in a larger cell. Its form is of a sort that in HSE06 is almost never as stable as charge +1, except in Ga-rich films with no In.", "r²SCAN": 0.0}, {"member": "cell 5, site 91", "note": "Its form lies over another that a wider search found at its site. Its form is of a sort that in HSE06 is almost never as stable as charge +1, except in Ga-rich films with no In.", "r²SCAN": 0.0}, {"member": "cell 6, site 148", "note": "Its form is of a sort that in HSE06 is almost never as stable as charge +1, except in Ga-rich films with no In.", "r²SCAN": 0.0}, {"member": "cell 6, site 88", "note": "Its form is shallow in r²SCAN, and may ionise in a larger cell. Its form is of a sort that in HSE06 is almost never as stable as charge +1, except in Ga-rich films with no In.", "r²SCAN": 0.0}, {"member": "cell 6, site 91", "note": "Its form leaves a lasting rearrangement of the film. Its form is of a sort that in HSE06 is almost never as stable as charge +1, except in Ga-rich films with no In.", "r²SCAN": -1.0}, {"member": "cell 7, site 105", "note": "Its form is shallow in r²SCAN, and may ionise in a larger cell. Its form lies over another that a wider search found at its site. Its form is of a sort that in HSE06 is almost never as stable as charge +1, except in Ga-rich films with no In.", "r²SCAN": -2.0}, {"member": "cell 7, site 75", "note": "Its form leaves a lasting rearrangement of the film. Its form lies over another that a wider search found at its site. Its form is of a sort that in HSE06 is almost never as stable as charge +1, except in Ga-rich films with no In.", "r²SCAN": -1.0}, {"member": "cell 8, site 166", "note": "Its form is of a sort that in HSE06 is almost never as stable as charge +1, except in Ga-rich films with no In.", "r²SCAN": 1.0}, {"member": "cell 8, site 93", "note": "Its form is shallow in r²SCAN, and may ionise in a larger cell. Its form is of a sort that in HSE06 is almost never as stable as charge +1, except in Ga-rich films with no In.", "r²SCAN": 0.0}]}, {"quantity": "the change from the perfect film in the mean initial-state shift of the O within 4 Å of the defect at charge +1, in eV", "methods_and_checks": ["Plane-wave PAW DFT in VASP 6.6.1, with the potentials In_d, Ga_d_GW, Zn, O and H, at 450 eV, in a periodic amorphous cell of about 72 metal atoms, made self-consistent at the one k-point (¼, ¼, ¼). Each run begins with a rough one in PBEsol, which in a charged cell gives a BRMIX warning, as it starts from neutral atoms. Every run is a single point at a structure that r²SCAN relaxed in our DFT code, in a cell that a learned potential had quenched. A defect's structure is a minimum from a search about one site. It needn't be the lowest there, nor its charge the stable one. The cell has one defect for about 100 O, and a uniform background cancels any charge. Its O are matched to the perfect film's by the least movement, which also names any vacant site, and a distance from the defect is from the nearest of that site and its H. r²SCAN and LAK are meta-GGAs, and HSE06 is a screened hybrid. A shift is a core electron's binding energy, as XPS sees it, less its element's mean in the perfect cell. An initial-state shift has no hole, and is that of the depth of r²SCAN's 1s level, for the metals too. A shift with the hole comes from the cost in total energy of taking an electron from one atom's O 1s, In 3d, Ga 2p or Zn 2p shell and out of the cell, while the valence electrons relax, without spin, and the atoms and the other core electrons are held. That cost less the 1s level's depth is set against its mean over eight O, or two atoms of that metal, drawn at random from the perfect cell, and the difference is added to the initial-state shift. A defect's cell is aligned with the perfect one on the levels of the half of the atoms that lie furthest from the defect. The atoms described are any hydroxyl's O, the nearest metal to any H on metal and, where electrons are trapped, the nearby metal or pair of metals whose spheres gain most s electrons in r²SCAN. Beside an H, those must also match the metals that hold the electrons in our DFT code. If that leaves no O or no metal, the most changed one is added, which is that within 4 Å whose 1s level the defect moves most, up or down. In, Ga and Zn count as bonded to O within 2.65, 2.35 and 2.5 Å, and to H within 2.45, 2.2 and 2.25, and H to O within 1.3. An initial-state shift can have the wrong sign beside a defect: in our first 450 or so defects, r²SCAN's hole added 0.4 to 1.0 eV at a hydroxyl, and took 0.3 to 1.0 eV from a metal with trapped electrons, 0.2 ± 0.1 from a hydride's metal and 0.1 ± 0.2 from an O beside a vacancy. Beside a charged defect that was alone, with no free carriers, the shifts would be roughly 0.2 eV higher for each positive charge and lower for each negative one, which can be 100% of them, and that isn't added. The few drawn atoms leave the zero of the shifts with a hole unsure by about 0.04 eV, or 8% of a shift of 0.5 eV. In five defects' cells, a cutoff of 600 eV or four k-points moved r²SCAN's shifts by at most 0.01 eV, or 2% of their mean size. Between gases, such shifts were within about 5% of those of PySCF with all electrons, though each metal had only two or three gases. No larger cell was tried, and no second code has repeated a film. Against hydroxyls' measured O 1s shifts in eight crystalline hydroxides and oxyhydroxides, r²SCAN's were 14% (0.16 eV) off on average, mostly too small, which passes our bar of 25%. LAK's and HSE06's were 12% off. In amorphous InGaZnO₄, ZnGa₂O₄ and ZnAl₂O₄, seven separations of O 1s from a metal's line, less the same in that metal's own oxide, were 92% (0.23 eV) off in r²SCAN, which misses that bar, though the sources themselves scatter by 0.1 to 0.3 eV. The shifts of metal–metal bonds in GaSe and InSe had the right sign and were 33% too small, but are too few for a test. No shift at a vacancy or a hydride was checked."], "members": [{"member": "cell 1, site 100", "note": "Its form leaves a lasting rearrangement of the film.", "r²SCAN": -0.07}, {"member": "cell 1, site 120", "r²SCAN": -0.03}, {"member": "cell 1, site 140", "note": "Its form leaves a lasting rearrangement of the film.", "r²SCAN": -0.02}, {"member": "cell 2, site 154", "note": "Its form leaves a lasting rearrangement of the film.", "r²SCAN": 0.15}, {"member": "cell 2, site 90", "note": "Its form leaves a lasting rearrangement of the film.", "r²SCAN": 0.03}, {"member": "cell 2, site 92", "r²SCAN": 0.15}, {"member": "cell 3, site 111", "note": "Its form leaves a lasting rearrangement of the film.", "r²SCAN": 0.11}, {"member": "cell 3, site 72", "r²SCAN": 0.09}, {"member": "cell 3, site 85", "r²SCAN": -0.03}, {"member": "cell 4, site 108", "note": "Its form leaves a lasting rearrangement of the film.", "r²SCAN": 0.07}, {"member": "cell 4, site 151", "r²SCAN": 0.06}, {"member": "cell 4, site 88", "r²SCAN": 0.09}, {"member": "cell 5, site 112", "note": "Its form leaves a lasting rearrangement of the film.", "r²SCAN": -0.01}, {"member": "cell 5, site 127", "r²SCAN": 0.21}, {"member": "cell 5, site 91", "r²SCAN": -0.02}, {"member": "cell 6, site 148", "r²SCAN": 0.15}, {"member": "cell 6, site 88", "r²SCAN": 0.21}, {"member": "cell 6, site 91", "r²SCAN": 0.02}, {"member": "cell 7, site 105", "r²SCAN": 0.19}, {"member": "cell 7, site 114", "r²SCAN": 0.18}, {"member": "cell 7, site 75", "r²SCAN": 0.27}, {"member": "cell 8, site 156", "r²SCAN": 0.04}, {"member": "cell 8, site 166", "r²SCAN": 0.15}, {"member": "cell 8, site 93", "r²SCAN": 0.2}]}, {"quantity": "the change from the perfect film in the number of the cell's O with an initial-state shift of over +0.8 eV at charge +1", "methods_and_checks": ["Plane-wave PAW DFT in VASP 6.6.1, with the potentials In_d, Ga_d_GW, Zn, O and H, at 450 eV, in a periodic amorphous cell of about 72 metal atoms, made self-consistent at the one k-point (¼, ¼, ¼). Each run begins with a rough one in PBEsol, which in a charged cell gives a BRMIX warning, as it starts from neutral atoms. Every run is a single point at a structure that r²SCAN relaxed in our DFT code, in a cell that a learned potential had quenched. A defect's structure is a minimum from a search about one site. It needn't be the lowest there, nor its charge the stable one. The cell has one defect for about 100 O, and a uniform background cancels any charge. Its O are matched to the perfect film's by the least movement, which also names any vacant site, and a distance from the defect is from the nearest of that site and its H. r²SCAN and LAK are meta-GGAs, and HSE06 is a screened hybrid. A shift is a core electron's binding energy, as XPS sees it, less its element's mean in the perfect cell. An initial-state shift has no hole, and is that of the depth of r²SCAN's 1s level, for the metals too. A shift with the hole comes from the cost in total energy of taking an electron from one atom's O 1s, In 3d, Ga 2p or Zn 2p shell and out of the cell, while the valence electrons relax, without spin, and the atoms and the other core electrons are held. That cost less the 1s level's depth is set against its mean over eight O, or two atoms of that metal, drawn at random from the perfect cell, and the difference is added to the initial-state shift. A defect's cell is aligned with the perfect one on the levels of the half of the atoms that lie furthest from the defect. The atoms described are any hydroxyl's O, the nearest metal to any H on metal and, where electrons are trapped, the nearby metal or pair of metals whose spheres gain most s electrons in r²SCAN. Beside an H, those must also match the metals that hold the electrons in our DFT code. If that leaves no O or no metal, the most changed one is added, which is that within 4 Å whose 1s level the defect moves most, up or down. In, Ga and Zn count as bonded to O within 2.65, 2.35 and 2.5 Å, and to H within 2.45, 2.2 and 2.25, and H to O within 1.3. An initial-state shift can have the wrong sign beside a defect: in our first 450 or so defects, r²SCAN's hole added 0.4 to 1.0 eV at a hydroxyl, and took 0.3 to 1.0 eV from a metal with trapped electrons, 0.2 ± 0.1 from a hydride's metal and 0.1 ± 0.2 from an O beside a vacancy. Beside a charged defect that was alone, with no free carriers, the shifts would be roughly 0.2 eV higher for each positive charge and lower for each negative one, which can be 100% of them, and that isn't added. The few drawn atoms leave the zero of the shifts with a hole unsure by about 0.04 eV, or 8% of a shift of 0.5 eV. In five defects' cells, a cutoff of 600 eV or four k-points moved r²SCAN's shifts by at most 0.01 eV, or 2% of their mean size. Between gases, such shifts were within about 5% of those of PySCF with all electrons, though each metal had only two or three gases. No larger cell was tried, and no second code has repeated a film. Against hydroxyls' measured O 1s shifts in eight crystalline hydroxides and oxyhydroxides, r²SCAN's were 14% (0.16 eV) off on average, mostly too small, which passes our bar of 25%. LAK's and HSE06's were 12% off. In amorphous InGaZnO₄, ZnGa₂O₄ and ZnAl₂O₄, seven separations of O 1s from a metal's line, less the same in that metal's own oxide, were 92% (0.23 eV) off in r²SCAN, which misses that bar, though the sources themselves scatter by 0.1 to 0.3 eV. The shifts of metal–metal bonds in GaSe and InSe had the right sign and were 33% too small, but are too few for a test. No shift at a vacancy or a hydride was checked."], "members": [{"member": "cell 1, site 100", "note": "Its form leaves a lasting rearrangement of the film.", "r²SCAN": -1.0}, {"member": "cell 1, site 120", "r²SCAN": -1.0}, {"member": "cell 1, site 140", "note": "Its form leaves a lasting rearrangement of the film.", "r²SCAN": 1.0}, {"member": "cell 2, site 154", "note": "Its form leaves a lasting rearrangement of the film.", "r²SCAN": -2.0}, {"member": "cell 2, site 90", "note": "Its form leaves a lasting rearrangement of the film.", "r²SCAN": 1.0}, {"member": "cell 2, site 92", "r²SCAN": -3.0}, {"member": "cell 3, site 111", "note": "Its form leaves a lasting rearrangement of the film.", "r²SCAN": 2.0}, {"member": "cell 3, site 72", "r²SCAN": 0.0}, {"member": "cell 3, site 85", "r²SCAN": 0.0}, {"member": "cell 4, site 108", "note": "Its form leaves a lasting rearrangement of the film.", "r²SCAN": 0.0}, {"member": "cell 4, site 151", "r²SCAN": -1.0}, {"member": "cell 4, site 88", "r²SCAN": 0.0}, {"member": "cell 5, site 112", "note": "Its form leaves a lasting rearrangement of the film.", "r²SCAN": 1.0}, {"member": "cell 5, site 127", "r²SCAN": 0.0}, {"member": "cell 5, site 91", "r²SCAN": 1.0}, {"member": "cell 6, site 148", "r²SCAN": 2.0}, {"member": "cell 6, site 88", "r²SCAN": 1.0}, {"member": "cell 6, site 91", "r²SCAN": 0.0}, {"member": "cell 7, site 105", "r²SCAN": 0.0}, {"member": "cell 7, site 114", "r²SCAN": -1.0}, {"member": "cell 7, site 75", "r²SCAN": 1.0}, {"member": "cell 8, site 156", "r²SCAN": 1.0}, {"member": "cell 8, site 166", "r²SCAN": 1.0}, {"member": "cell 8, site 93", "r²SCAN": 3.0}]}, {"quantity": "the Ga 2p shift of the nearest metal to an H on metal at charge −1 (with two electrons trapped on metals), with the hole, in eV", "methods_and_checks": ["Plane-wave PAW DFT in VASP 6.6.1, with the potentials In_d, Ga_d_GW, Zn, O and H, at 450 eV, in a periodic amorphous cell of about 72 metal atoms, made self-consistent at the one k-point (¼, ¼, ¼). Each run begins with a rough one in PBEsol, which in a charged cell gives a BRMIX warning, as it starts from neutral atoms. Every run is a single point at a structure that r²SCAN relaxed in our DFT code, in a cell that a learned potential had quenched. A defect's structure is a minimum from a search about one site. It needn't be the lowest there, nor its charge the stable one. The cell has one defect for about 100 O, and a uniform background cancels any charge. Its O are matched to the perfect film's by the least movement, which also names any vacant site, and a distance from the defect is from the nearest of that site and its H. r²SCAN and LAK are meta-GGAs, and HSE06 is a screened hybrid. A shift is a core electron's binding energy, as XPS sees it, less its element's mean in the perfect cell. An initial-state shift has no hole, and is that of the depth of r²SCAN's 1s level, for the metals too. A shift with the hole comes from the cost in total energy of taking an electron from one atom's O 1s, In 3d, Ga 2p or Zn 2p shell and out of the cell, while the valence electrons relax, without spin, and the atoms and the other core electrons are held. That cost less the 1s level's depth is set against its mean over eight O, or two atoms of that metal, drawn at random from the perfect cell, and the difference is added to the initial-state shift. A defect's cell is aligned with the perfect one on the levels of the half of the atoms that lie furthest from the defect. The atoms described are any hydroxyl's O, the nearest metal to any H on metal and, where electrons are trapped, the nearby metal or pair of metals whose spheres gain most s electrons in r²SCAN. Beside an H, those must also match the metals that hold the electrons in our DFT code. If that leaves no O or no metal, the most changed one is added, which is that within 4 Å whose 1s level the defect moves most, up or down. In, Ga and Zn count as bonded to O within 2.65, 2.35 and 2.5 Å, and to H within 2.45, 2.2 and 2.25, and H to O within 1.3. An initial-state shift can have the wrong sign beside a defect: in our first 450 or so defects, r²SCAN's hole added 0.4 to 1.0 eV at a hydroxyl, and took 0.3 to 1.0 eV from a metal with trapped electrons, 0.2 ± 0.1 from a hydride's metal and 0.1 ± 0.2 from an O beside a vacancy. Beside a charged defect that was alone, with no free carriers, the shifts would be roughly 0.2 eV higher for each positive charge and lower for each negative one, which can be 100% of them, and that isn't added. The few drawn atoms leave the zero of the shifts with a hole unsure by about 0.04 eV, or 8% of a shift of 0.5 eV. In five defects' cells, a cutoff of 600 eV or four k-points moved r²SCAN's shifts by at most 0.01 eV, or 2% of their mean size. Between gases, such shifts were within about 5% of those of PySCF with all electrons, though each metal had only two or three gases. No larger cell was tried, and no second code has repeated a film. Against hydroxyls' measured O 1s shifts in eight crystalline hydroxides and oxyhydroxides, r²SCAN's were 14% (0.16 eV) off on average, mostly too small, which passes our bar of 25%. LAK's and HSE06's were 12% off. In amorphous InGaZnO₄, ZnGa₂O₄ and ZnAl₂O₄, seven separations of O 1s from a metal's line, less the same in that metal's own oxide, were 92% (0.23 eV) off in r²SCAN, which misses that bar, though the sources themselves scatter by 0.1 to 0.3 eV. The shifts of metal–metal bonds in GaSe and InSe had the right sign and were 33% too small, but are too few for a test. No shift at a vacancy or a hydride was checked."], "members": [{"member": "cell 1, site 100, Ga 45 (3 O and 1 H)", "note": "Its form is shallow in r²SCAN, and may ionise in a larger cell. Its form lies over another that a wider search found at its site. Its form is of a sort that in HSE06 is almost never as stable as charge +1, except in Ga-rich films with no In.", "r²SCAN": 0.09, "LAK": 0.09, "HSE06": 0.08}, {"member": "cell 1, site 100, from a later search, Ga 24 (3 O and 1 H)", "note": "Its form is of a sort that in HSE06 is almost never as stable as charge +1, except in Ga-rich films with no In.", "r²SCAN": -0.36, "LAK": -0.36, "HSE06": -0.37}, {"member": "cell 1, site 120, Ga 40 (3 O and 1 H)", "note": "Its form is shallow in r²SCAN, and may ionise in a larger cell. Its form lies over another that a wider search found at its site. Its form is of a sort that in HSE06 is almost never as stable as charge +1, except in Ga-rich films with no In.", "r²SCAN": 0.02, "LAK": 0.0, "HSE06": 0.04}, {"member": "cell 1, site 140, Ga 41 (3 O and 1 H)", "note": "Its form leaves a lasting rearrangement of the film. Its form lies over another that a wider search found at its site. Its form is of a sort that in HSE06 is almost never as stable as charge +1, except in Ga-rich films with no In.", "r²SCAN": 0.16, "LAK": 0.14, "HSE06": 0.18}, {"member": "cell 2, site 154, Ga 42 (3 O and 1 H)", "note": "Its form lies over another that a wider search found at its site. Its form is of a sort that in HSE06 is almost never as stable as charge +1, except in Ga-rich films with no In.", "r²SCAN": -0.63, "LAK": -0.64, "HSE06": -0.69}, {"member": "cell 3, site 85, Ga 40 (3 O and 1 H)", "note": "Its form is shallow in r²SCAN, and may ionise in a larger cell. Its form lies over another that a wider search found at its site. Its form is of a sort that in HSE06 is almost never as stable as charge +1, except in Ga-rich films with no In.", "r²SCAN": -0.34, "LAK": -0.34, "HSE06": -0.36}, {"member": "cell 4, site 151, Ga 41 (3 O and 1 H)", "note": "Its form is shallow in r²SCAN, and may ionise in a larger cell. Its form lies over another that a wider search found at its site. Its form is of a sort that in HSE06 is almost never as stable as charge +1, except in Ga-rich films with no In.", "r²SCAN": -0.24, "LAK": -0.28, "HSE06": -0.3}], "agreement": {"margin": 0.05, "all methods": {"on_each_member's_sign": {"agree": 6, "disagree": 0, "too_close_to_tell": 1}, "on_each_pair's_order": {"agree": 18, "disagree": 0, "too_close_to_tell": 3}}, "LAK against r²SCAN": {"on_each_member's_sign": {"agree": 6, "disagree": 0, "too_close_to_tell": 1}, "on_each_pair's_order": {"agree": 19, "disagree": 0, "too_close_to_tell": 2}, "mean_difference": -0.0129, "mean_absolute_difference_as_percent_of_the_mean_size": 4.9, "mean_absolute_difference_in_changes_between_members_as_percent_of_their_mean_size": 5.0}, "HSE06 against r²SCAN": {"on_each_member's_sign": {"agree": 6, "disagree": 0, "too_close_to_tell": 1}, "on_each_pair's_order": {"agree": 19, "disagree": 0, "too_close_to_tell": 2}, "mean_difference": -0.0171, "mean_absolute_difference_as_percent_of_the_mean_size": 10.9, "mean_absolute_difference_in_changes_between_members_as_percent_of_their_mean_size": 11.3}}}, {"quantity": "the Ga 2p shift of a metal with a share of the trapped electrons at charge −1 (with two electrons trapped on metals), with the hole, in eV", "methods_and_checks": ["Plane-wave PAW DFT in VASP 6.6.1, with the potentials In_d, Ga_d_GW, Zn, O and H, at 450 eV, in a periodic amorphous cell of about 72 metal atoms, made self-consistent at the one k-point (¼, ¼, ¼). Each run begins with a rough one in PBEsol, which in a charged cell gives a BRMIX warning, as it starts from neutral atoms. Every run is a single point at a structure that r²SCAN relaxed in our DFT code, in a cell that a learned potential had quenched. A defect's structure is a minimum from a search about one site. It needn't be the lowest there, nor its charge the stable one. The cell has one defect for about 100 O, and a uniform background cancels any charge. Its O are matched to the perfect film's by the least movement, which also names any vacant site, and a distance from the defect is from the nearest of that site and its H. r²SCAN and LAK are meta-GGAs, and HSE06 is a screened hybrid. A shift is a core electron's binding energy, as XPS sees it, less its element's mean in the perfect cell. An initial-state shift has no hole, and is that of the depth of r²SCAN's 1s level, for the metals too. A shift with the hole comes from the cost in total energy of taking an electron from one atom's O 1s, In 3d, Ga 2p or Zn 2p shell and out of the cell, while the valence electrons relax, without spin, and the atoms and the other core electrons are held. That cost less the 1s level's depth is set against its mean over eight O, or two atoms of that metal, drawn at random from the perfect cell, and the difference is added to the initial-state shift. A defect's cell is aligned with the perfect one on the levels of the half of the atoms that lie furthest from the defect. The atoms described are any hydroxyl's O, the nearest metal to any H on metal and, where electrons are trapped, the nearby metal or pair of metals whose spheres gain most s electrons in r²SCAN. Beside an H, those must also match the metals that hold the electrons in our DFT code. If that leaves no O or no metal, the most changed one is added, which is that within 4 Å whose 1s level the defect moves most, up or down. In, Ga and Zn count as bonded to O within 2.65, 2.35 and 2.5 Å, and to H within 2.45, 2.2 and 2.25, and H to O within 1.3. An initial-state shift can have the wrong sign beside a defect: in our first 450 or so defects, r²SCAN's hole added 0.4 to 1.0 eV at a hydroxyl, and took 0.3 to 1.0 eV from a metal with trapped electrons, 0.2 ± 0.1 from a hydride's metal and 0.1 ± 0.2 from an O beside a vacancy. Beside a charged defect that was alone, with no free carriers, the shifts would be roughly 0.2 eV higher for each positive charge and lower for each negative one, which can be 100% of them, and that isn't added. The few drawn atoms leave the zero of the shifts with a hole unsure by about 0.04 eV, or 8% of a shift of 0.5 eV. In five defects' cells, a cutoff of 600 eV or four k-points moved r²SCAN's shifts by at most 0.01 eV, or 2% of their mean size. Between gases, such shifts were within about 5% of those of PySCF with all electrons, though each metal had only two or three gases. No larger cell was tried, and no second code has repeated a film. Against hydroxyls' measured O 1s shifts in eight crystalline hydroxides and oxyhydroxides, r²SCAN's were 14% (0.16 eV) off on average, mostly too small, which passes our bar of 25%. LAK's and HSE06's were 12% off. In amorphous InGaZnO₄, ZnGa₂O₄ and ZnAl₂O₄, seven separations of O 1s from a metal's line, less the same in that metal's own oxide, were 92% (0.23 eV) off in r²SCAN, which misses that bar, though the sources themselves scatter by 0.1 to 0.3 eV. The shifts of metal–metal bonds in GaSe and InSe had the right sign and were 33% too small, but are too few for a test. No shift at a vacancy or a hydride was checked."], "members": [{"member": "cell 1, site 100, Ga 46 (3 O)", "note": "Its form is shallow in r²SCAN, and may ionise in a larger cell. Its form lies over another that a wider search found at its site. Its form is of a sort that in HSE06 is almost never as stable as charge +1, except in Ga-rich films with no In.", "r²SCAN": -0.75, "LAK": -0.8, "HSE06": -0.77}, {"member": "cell 1, site 100, from a later search, Ga 45 (3 O)", "note": "Its form is of a sort that in HSE06 is almost never as stable as charge +1, except in Ga-rich films with no In.", "r²SCAN": -0.15, "LAK": -0.19, "HSE06": -0.15}, {"member": "cell 1, site 100, from a later search, Ga 46 (3 O)", "note": "Its form is of a sort that in HSE06 is almost never as stable as charge +1, except in Ga-rich films with no In.", "r²SCAN": -0.46, "LAK": -0.54, "HSE06": -0.47}, {"member": "cell 1, site 120, Ga 28 (4 O)", "note": "Its form is shallow in r²SCAN, and may ionise in a larger cell. Its form lies over another that a wider search found at its site. Its form is of a sort that in HSE06 is almost never as stable as charge +1, except in Ga-rich films with no In.", "r²SCAN": -0.46, "LAK": -0.49, "HSE06": -0.49}, {"member": "cell 1, site 120, Ga 39 (3 O)", "note": "Its form is shallow in r²SCAN, and may ionise in a larger cell. Its form lies over another that a wider search found at its site. Its form is of a sort that in HSE06 is almost never as stable as charge +1, except in Ga-rich films with no In.", "r²SCAN": -0.95, "LAK": -1.01, "HSE06": -1.01}, {"member": "cell 1, site 120, from a later search, Ga 40 (3 O)", "note": "Its form lies over another that a wider search found at its site. Its form is of a sort that in HSE06 is almost never as stable as charge +1, except in Ga-rich films with no In.", "r²SCAN": -0.33, "LAK": -0.33, "HSE06": -0.33}, {"member": "cell 1, site 140, Ga 31 (2 O)", "note": "Its form leaves a lasting rearrangement of the film. Its form lies over another that a wider search found at its site. Its form is of a sort that in HSE06 is almost never as stable as charge +1, except in Ga-rich films with no In.", "r²SCAN": -0.36, "LAK": -0.38, "HSE06": -0.35}, {"member": "cell 2, site 154, Ga 31 (3 O)", "note": "Its form lies over another that a wider search found at its site. Its form is of a sort that in HSE06 is almost never as stable as charge +1, except in Ga-rich films with no In.", "r²SCAN": -0.45, "LAK": -0.47, "HSE06": -0.48}, {"member": "cell 2, site 90, Ga 35 (3 O)", "note": "Its form is shallow in r²SCAN, and may ionise in a larger cell. Its form lies over another that a wider search found at its site. Its form is of a sort that in HSE06 is almost never as stable as charge +1, except in Ga-rich films with no In.", "r²SCAN": -0.83, "LAK": -0.83, "HSE06": -0.89}, {"member": "cell 3, site 111, from a later search, Ga 26 (4 O)", "note": "Its form is shallow in r²SCAN, and may ionise in a larger cell. Its form is of a sort that in HSE06 is almost never as stable as charge +1, except in Ga-rich films with no In.", "r²SCAN": -0.56, "LAK": -0.52, "HSE06": -0.61}, {"member": "cell 3, site 72, Ga 43 (3 O)", "note": "Its form is shallow in r²SCAN, and may ionise in a larger cell. Its form lies over another that a wider search found at its site. Its form is of a sort that in HSE06 is almost never as stable as charge +1, except in Ga-rich films with no In.", "r²SCAN": -0.91, "LAK": -0.93, "HSE06": -0.98}, {"member": "cell 3, site 85, from a later search, Ga 40 (3 O)", "note": "Its form is shallow in r²SCAN, and may ionise in a larger cell. Its form is of a sort that in HSE06 is almost never as stable as charge +1, except in Ga-rich films with no In.", "r²SCAN": -0.75, "LAK": -0.76, "HSE06": -0.79}, {"member": "cell 4, site 108, Ga 37 (3 O)", "note": "Its form is of a sort that in HSE06 is almost never as stable as charge +1, except in Ga-rich films with no In.", "r²SCAN": -0.67, "LAK": -0.75, "HSE06": -0.71}, {"member": "cell 4, site 151, Ga 45 (3 O)", "note": "Its form is shallow in r²SCAN, and may ionise in a larger cell. Its form lies over another that a wider search found at its site. Its form is of a sort that in HSE06 is almost never as stable as charge +1, except in Ga-rich films with no In.", "r²SCAN": -0.54, "LAK": -0.57, "HSE06": -0.6}, {"member": "cell 4, site 151, from a later search, Ga 41 (3 O)", "note": "Its form is of a sort that in HSE06 is almost never as stable as charge +1, except in Ga-rich films with no In.", "r²SCAN": -0.29, "LAK": -0.33, "HSE06": -0.33}, {"member": "cell 4, site 151, from a later search, Ga 45 (3 O)", "note": "Its form is of a sort that in HSE06 is almost never as stable as charge +1, except in Ga-rich films with no In.", "r²SCAN": -0.18, "LAK": -0.2, "HSE06": -0.2}, {"member": "cell 4, site 88, Ga 47 (3 O)", "note": "Its form is shallow in r²SCAN, and may ionise in a larger cell. Its form lies over another that a wider search found at its site. Its form is of a sort that in HSE06 is almost never as stable as charge +1, except in Ga-rich films with no In.", "r²SCAN": -0.8, "LAK": -0.86, "HSE06": -0.84}, {"member": "cell 4, site 88, from a later search, Ga 47 (2 O and 1 H)", "note": "Its form is of a sort that in HSE06 is almost never as stable as charge +1, except in Ga-rich films with no In.", "r²SCAN": -0.39, "LAK": -0.45, "HSE06": -0.37}, {"member": "cell 5, site 127, Ga 39 (3 O)", "note": "Its form lies over another that a wider search found at its site. Its form is of a sort that in HSE06 is almost never as stable as charge +1, except in Ga-rich films with no In.", "r²SCAN": -0.37, "LAK": -0.37, "HSE06": -0.41}, {"member": "cell 5, site 91, Ga 33 (3 O)", "note": "Its form lies over another that a wider search found at its site. Its form is of a sort that in HSE06 is almost never as stable as charge +1, except in Ga-rich films with no In.", "r²SCAN": -0.36, "LAK": -0.37, "HSE06": -0.34}, {"member": "cell 6, site 148, Ga 47 (3 O)", "note": "Its form is of a sort that in HSE06 is almost never as stable as charge +1, except in Ga-rich films with no In.", "r²SCAN": -0.37, "LAK": -0.43, "HSE06": -0.39}, {"member": "cell 6, site 91, Ga 24 (3 O)", "note": "Its form leaves a lasting rearrangement of the film. Its form is of a sort that in HSE06 is almost never as stable as charge +1, except in Ga-rich films with no In.", "r²SCAN": -0.15, "LAK": -0.17, "HSE06": -0.16}, {"member": "cell 7, site 105, Ga 32 (3 O)", "note": "Its form is shallow in r²SCAN, and may ionise in a larger cell. Its form lies over another that a wider search found at its site. Its form is of a sort that in HSE06 is almost never as stable as charge +1, except in Ga-rich films with no In.", "r²SCAN": -0.56, "LAK": -0.59, "HSE06": -0.58}, {"member": "cell 8, site 93, Ga 41 (3 O)", "note": "Its form is shallow in r²SCAN, and may ionise in a larger cell. Its form is of a sort that in HSE06 is almost never as stable as charge +1, except in Ga-rich films with no In.", "r²SCAN": -0.51, "LAK": -0.56, "HSE06": -0.51}], "agreement": {"margin": 0.05, "all methods": {"on_each_member's_sign": {"agree": 24, "disagree": 0}, "on_each_pair's_order": {"agree": 225, "disagree": 0, "too_close_to_tell": 51}}, "LAK against r²SCAN": {"on_each_member's_sign": {"agree": 24, "disagree": 0}, "on_each_pair's_order": {"agree": 228, "disagree": 0, "too_close_to_tell": 48}, "mean_difference": -0.0312, "mean_absolute_difference_as_percent_of_the_mean_size": 6.8, "mean_absolute_difference_in_changes_between_members_as_percent_of_their_mean_size": 12.0}, "HSE06 against r²SCAN": {"on_each_member's_sign": {"agree": 24, "disagree": 0}, "on_each_pair's_order": {"agree": 237, "disagree": 0, "too_close_to_tell": 39}, "mean_difference": -0.0254, "mean_absolute_difference_as_percent_of_the_mean_size": 5.8, "mean_absolute_difference_in_changes_between_members_as_percent_of_their_mean_size": 11.1}}}, {"quantity": "the In 3d shift of a metal with a share of the trapped electrons at charge −1 (with two electrons trapped on metals), with the hole, in eV", "methods_and_checks": ["Plane-wave PAW DFT in VASP 6.6.1, with the potentials In_d, Ga_d_GW, Zn, O and H, at 450 eV, in a periodic amorphous cell of about 72 metal atoms, made self-consistent at the one k-point (¼, ¼, ¼). Each run begins with a rough one in PBEsol, which in a charged cell gives a BRMIX warning, as it starts from neutral atoms. Every run is a single point at a structure that r²SCAN relaxed in our DFT code, in a cell that a learned potential had quenched. A defect's structure is a minimum from a search about one site. It needn't be the lowest there, nor its charge the stable one. The cell has one defect for about 100 O, and a uniform background cancels any charge. Its O are matched to the perfect film's by the least movement, which also names any vacant site, and a distance from the defect is from the nearest of that site and its H. r²SCAN and LAK are meta-GGAs, and HSE06 is a screened hybrid. A shift is a core electron's binding energy, as XPS sees it, less its element's mean in the perfect cell. An initial-state shift has no hole, and is that of the depth of r²SCAN's 1s level, for the metals too. A shift with the hole comes from the cost in total energy of taking an electron from one atom's O 1s, In 3d, Ga 2p or Zn 2p shell and out of the cell, while the valence electrons relax, without spin, and the atoms and the other core electrons are held. That cost less the 1s level's depth is set against its mean over eight O, or two atoms of that metal, drawn at random from the perfect cell, and the difference is added to the initial-state shift. A defect's cell is aligned with the perfect one on the levels of the half of the atoms that lie furthest from the defect. The atoms described are any hydroxyl's O, the nearest metal to any H on metal and, where electrons are trapped, the nearby metal or pair of metals whose spheres gain most s electrons in r²SCAN. Beside an H, those must also match the metals that hold the electrons in our DFT code. If that leaves no O or no metal, the most changed one is added, which is that within 4 Å whose 1s level the defect moves most, up or down. In, Ga and Zn count as bonded to O within 2.65, 2.35 and 2.5 Å, and to H within 2.45, 2.2 and 2.25, and H to O within 1.3. An initial-state shift can have the wrong sign beside a defect: in our first 450 or so defects, r²SCAN's hole added 0.4 to 1.0 eV at a hydroxyl, and took 0.3 to 1.0 eV from a metal with trapped electrons, 0.2 ± 0.1 from a hydride's metal and 0.1 ± 0.2 from an O beside a vacancy. Beside a charged defect that was alone, with no free carriers, the shifts would be roughly 0.2 eV higher for each positive charge and lower for each negative one, which can be 100% of them, and that isn't added. The few drawn atoms leave the zero of the shifts with a hole unsure by about 0.04 eV, or 8% of a shift of 0.5 eV. In five defects' cells, a cutoff of 600 eV or four k-points moved r²SCAN's shifts by at most 0.01 eV, or 2% of their mean size. Between gases, such shifts were within about 5% of those of PySCF with all electrons, though each metal had only two or three gases. No larger cell was tried, and no second code has repeated a film. Against hydroxyls' measured O 1s shifts in eight crystalline hydroxides and oxyhydroxides, r²SCAN's were 14% (0.16 eV) off on average, mostly too small, which passes our bar of 25%. LAK's and HSE06's were 12% off. In amorphous InGaZnO₄, ZnGa₂O₄ and ZnAl₂O₄, seven separations of O 1s from a metal's line, less the same in that metal's own oxide, were 92% (0.23 eV) off in r²SCAN, which misses that bar, though the sources themselves scatter by 0.1 to 0.3 eV. The shifts of metal–metal bonds in GaSe and InSe had the right sign and were 33% too small, but are too few for a test. No shift at a vacancy or a hydride was checked."], "members": [{"member": "cell 1, site 100, In 17 (4 O)", "note": "Its form is shallow in r²SCAN, and may ionise in a larger cell. Its form lies over another that a wider search found at its site. Its form is of a sort that in HSE06 is almost never as stable as charge +1, except in Ga-rich films with no In.", "r²SCAN": -0.31, "LAK": -0.33, "HSE06": -0.38}, {"member": "cell 2, site 154, In 16 (4 O)", "note": "Its form lies over another that a wider search found at its site. Its form is of a sort that in HSE06 is almost never as stable as charge +1, except in Ga-rich films with no In.", "r²SCAN": -0.59, "LAK": -0.59, "HSE06": -0.67}, {"member": "cell 2, site 92, In 0 (4 O and 1 H)", "note": "Its form lies over another that a wider search found at its site. Its form is of a sort that in HSE06 is almost never as stable as charge +1, except in Ga-rich films with no In.", "r²SCAN": 0.03, "LAK": 0.02, "HSE06": -0.01}, {"member": "cell 2, site 92, In 23 (3 O)", "note": "Its form lies over another that a wider search found at its site. Its form is of a sort that in HSE06 is almost never as stable as charge +1, except in Ga-rich films with no In.", "r²SCAN": -0.5, "LAK": -0.49, "HSE06": -0.54}, {"member": "cell 3, site 111, In 23 (5 O)", "note": "Its form lies over another that a wider search found at its site. Its form is of a sort that in HSE06 is almost never as stable as charge +1, except in Ga-rich films with no In.", "r²SCAN": -0.57, "LAK": -0.59, "HSE06": -0.62}, {"member": "cell 3, site 111, In 4 (3 O)", "note": "Its form lies over another that a wider search found at its site. Its form is of a sort that in HSE06 is almost never as stable as charge +1, except in Ga-rich films with no In.", "r²SCAN": -0.31, "LAK": -0.29, "HSE06": -0.33}, {"member": "cell 4, site 108, In 17 (3 O)", "note": "Its form is of a sort that in HSE06 is almost never as stable as charge +1, except in Ga-rich films with no In.", "r²SCAN": -0.07, "LAK": -0.1, "HSE06": -0.07}, {"member": "cell 4, site 88, In 2 (5 O and 1 H)", "note": "Its form is shallow in r²SCAN, and may ionise in a larger cell. Its form lies over another that a wider search found at its site. Its form is of a sort that in HSE06 is almost never as stable as charge +1, except in Ga-rich films with no In.", "r²SCAN": -0.2, "LAK": -0.21, "HSE06": -0.25}, {"member": "cell 4, site 88, from a later search, In 2 (5 O)", "note": "Its form is of a sort that in HSE06 is almost never as stable as charge +1, except in Ga-rich films with no In.", "r²SCAN": 0.04, "LAK": 0.07, "HSE06": 0.03}, {"member": "cell 5, site 112, In 2 (4 O)", "note": "Its form is of a sort that in HSE06 is almost never as stable as charge +1, except in Ga-rich films with no In.", "r²SCAN": -0.3, "LAK": -0.28, "HSE06": -0.32}, {"member": "cell 5, site 127, from a later search, In 17 (4 O)", "note": "Its form is shallow in r²SCAN, and may ionise in a larger cell. Its form is of a sort that in HSE06 is almost never as stable as charge +1, except in Ga-rich films with no In.", "r²SCAN": -0.6, "LAK": -0.61, "HSE06": -0.66}, {"member": "cell 5, site 127, from a later search, In 8 (5 O)", "note": "Its form is shallow in r²SCAN, and may ionise in a larger cell. Its form is of a sort that in HSE06 is almost never as stable as charge +1, except in Ga-rich films with no In.", "r²SCAN": -0.55, "LAK": -0.57, "HSE06": -0.62}, {"member": "cell 5, site 91, In 12 (3 O)", "note": "Its form lies over another that a wider search found at its site. Its form is of a sort that in HSE06 is almost never as stable as charge +1, except in Ga-rich films with no In.", "r²SCAN": -0.09, "LAK": -0.07, "HSE06": -0.08}, {"member": "cell 6, site 148, In 21 (4 O)", "note": "Its form is of a sort that in HSE06 is almost never as stable as charge +1, except in Ga-rich films with no In.", "r²SCAN": -0.25, "LAK": -0.24, "HSE06": -0.31}, {"member": "cell 6, site 88, In 10 (4 O and 1 H)", "note": "Its form is shallow in r²SCAN, and may ionise in a larger cell. Its form is of a sort that in HSE06 is almost never as stable as charge +1, except in Ga-rich films with no In.", "r²SCAN": 0.12, "LAK": 0.14, "HSE06": 0.11}, {"member": "cell 6, site 88, In 4 (3 O)", "note": "Its form is shallow in r²SCAN, and may ionise in a larger cell. Its form is of a sort that in HSE06 is almost never as stable as charge +1, except in Ga-rich films with no In.", "r²SCAN": -0.46, "LAK": -0.47, "HSE06": -0.48}, {"member": "cell 6, site 91, In 19 (3 O)", "note": "Its form leaves a lasting rearrangement of the film. Its form is of a sort that in HSE06 is almost never as stable as charge +1, except in Ga-rich films with no In.", "r²SCAN": -0.23, "LAK": -0.2, "HSE06": -0.26}, {"member": "cell 7, site 105, In 11 (5 O)", "note": "Its form is shallow in r²SCAN, and may ionise in a larger cell. Its form lies over another that a wider search found at its site. Its form is of a sort that in HSE06 is almost never as stable as charge +1, except in Ga-rich films with no In.", "r²SCAN": -0.33, "LAK": -0.3, "HSE06": -0.36}, {"member": "cell 7, site 75, In 15 (3 O and 1 H)", "note": "Its form leaves a lasting rearrangement of the film. Its form lies over another that a wider search found at its site. Its form is of a sort that in HSE06 is almost never as stable as charge +1, except in Ga-rich films with no In.", "r²SCAN": -0.26, "LAK": -0.28, "HSE06": -0.25}, {"member": "cell 7, site 75, In 8 (5 O)", "note": "Its form leaves a lasting rearrangement of the film. Its form lies over another that a wider search found at its site. Its form is of a sort that in HSE06 is almost never as stable as charge +1, except in Ga-rich films with no In.", "r²SCAN": -0.53, "LAK": -0.52, "HSE06": -0.55}, {"member": "cell 8, site 166, In 12 (3 O and 1 H)", "note": "Its form is of a sort that in HSE06 is almost never as stable as charge +1, except in Ga-rich films with no In.", "r²SCAN": -0.37, "LAK": -0.35, "HSE06": -0.39}, {"member": "cell 8, site 166, In 8 (5 O)", "note": "Its form is of a sort that in HSE06 is almost never as stable as charge +1, except in Ga-rich films with no In.", "r²SCAN": -0.55, "LAK": -0.6, "HSE06": -0.59}, {"member": "cell 8, site 93, In 15 (4 O)", "note": "Its form is shallow in r²SCAN, and may ionise in a larger cell. Its form is of a sort that in HSE06 is almost never as stable as charge +1, except in Ga-rich films with no In.", "r²SCAN": -0.5, "LAK": -0.53, "HSE06": -0.54}], "agreement": {"margin": 0.05, "all methods": {"on_each_member's_sign": {"agree": 21, "disagree": 0, "too_close_to_tell": 2}, "on_each_pair's_order": {"agree": 207, "disagree": 0, "too_close_to_tell": 46}}, "LAK against r²SCAN": {"on_each_member's_sign": {"agree": 21, "disagree": 0, "too_close_to_tell": 2}, "on_each_pair's_order": {"agree": 209, "disagree": 0, "too_close_to_tell": 44}, "mean_difference": -0.000435, "mean_absolute_difference_as_percent_of_the_mean_size": 5.8, "mean_absolute_difference_in_changes_between_members_as_percent_of_their_mean_size": 10.4}, "HSE06 against r²SCAN": {"on_each_member's_sign": {"agree": 21, "disagree": 0, "too_close_to_tell": 2}, "on_each_pair's_order": {"agree": 209, "disagree": 0, "too_close_to_tell": 44}, "mean_difference": -0.033, "mean_absolute_difference_as_percent_of_the_mean_size": 10.3, "mean_absolute_difference_in_changes_between_members_as_percent_of_their_mean_size": 11.6}}}, {"quantity": "the In 3d shift of the nearest metal to an H on metal at charge +1, with the hole, in eV", "methods_and_checks": ["Plane-wave PAW DFT in VASP 6.6.1, with the potentials In_d, Ga_d_GW, Zn, O and H, at 450 eV, in a periodic amorphous cell of about 72 metal atoms, made self-consistent at the one k-point (¼, ¼, ¼). Each run begins with a rough one in PBEsol, which in a charged cell gives a BRMIX warning, as it starts from neutral atoms. Every run is a single point at a structure that r²SCAN relaxed in our DFT code, in a cell that a learned potential had quenched. A defect's structure is a minimum from a search about one site. It needn't be the lowest there, nor its charge the stable one. The cell has one defect for about 100 O, and a uniform background cancels any charge. Its O are matched to the perfect film's by the least movement, which also names any vacant site, and a distance from the defect is from the nearest of that site and its H. r²SCAN and LAK are meta-GGAs, and HSE06 is a screened hybrid. A shift is a core electron's binding energy, as XPS sees it, less its element's mean in the perfect cell. An initial-state shift has no hole, and is that of the depth of r²SCAN's 1s level, for the metals too. A shift with the hole comes from the cost in total energy of taking an electron from one atom's O 1s, In 3d, Ga 2p or Zn 2p shell and out of the cell, while the valence electrons relax, without spin, and the atoms and the other core electrons are held. That cost less the 1s level's depth is set against its mean over eight O, or two atoms of that metal, drawn at random from the perfect cell, and the difference is added to the initial-state shift. A defect's cell is aligned with the perfect one on the levels of the half of the atoms that lie furthest from the defect. The atoms described are any hydroxyl's O, the nearest metal to any H on metal and, where electrons are trapped, the nearby metal or pair of metals whose spheres gain most s electrons in r²SCAN. Beside an H, those must also match the metals that hold the electrons in our DFT code. If that leaves no O or no metal, the most changed one is added, which is that within 4 Å whose 1s level the defect moves most, up or down. In, Ga and Zn count as bonded to O within 2.65, 2.35 and 2.5 Å, and to H within 2.45, 2.2 and 2.25, and H to O within 1.3. An initial-state shift can have the wrong sign beside a defect: in our first 450 or so defects, r²SCAN's hole added 0.4 to 1.0 eV at a hydroxyl, and took 0.3 to 1.0 eV from a metal with trapped electrons, 0.2 ± 0.1 from a hydride's metal and 0.1 ± 0.2 from an O beside a vacancy. Beside a charged defect that was alone, with no free carriers, the shifts would be roughly 0.2 eV higher for each positive charge and lower for each negative one, which can be 100% of them, and that isn't added. The few drawn atoms leave the zero of the shifts with a hole unsure by about 0.04 eV, or 8% of a shift of 0.5 eV. In five defects' cells, a cutoff of 600 eV or four k-points moved r²SCAN's shifts by at most 0.01 eV, or 2% of their mean size. Between gases, such shifts were within about 5% of those of PySCF with all electrons, though each metal had only two or three gases. No larger cell was tried, and no second code has repeated a film. Against hydroxyls' measured O 1s shifts in eight crystalline hydroxides and oxyhydroxides, r²SCAN's were 14% (0.16 eV) off on average, mostly too small, which passes our bar of 25%. LAK's and HSE06's were 12% off. In amorphous InGaZnO₄, ZnGa₂O₄ and ZnAl₂O₄, seven separations of O 1s from a metal's line, less the same in that metal's own oxide, were 92% (0.23 eV) off in r²SCAN, which misses that bar, though the sources themselves scatter by 0.1 to 0.3 eV. The shifts of metal–metal bonds in GaSe and InSe had the right sign and were 33% too small, but are too few for a test. No shift at a vacancy or a hydride was checked."], "members": [{"member": "cell 1, site 100, In 6 (4 O and 1 H)", "note": "Its form leaves a lasting rearrangement of the film.", "r²SCAN": -0.14, "LAK": -0.16, "HSE06": -0.17}, {"member": "cell 2, site 92, In 23 (3 O and 1 H)", "r²SCAN": 0.45, "LAK": 0.45, "HSE06": 0.47}, {"member": "cell 7, site 114, In 19 (5 O and 1 H)", "r²SCAN": -0.31, "LAK": -0.31, "HSE06": -0.3}, {"member": "cell 7, site 75, In 15 (4 O and 1 H)", "r²SCAN": 0.67, "LAK": 0.71, "HSE06": 0.74}, {"member": "cell 8, site 166, In 12 (5 O and 1 H)", "r²SCAN": 0.28, "LAK": 0.31, "HSE06": 0.27}], "agreement": {"margin": 0.05, "all methods": {"on_each_member's_sign": {"agree": 5, "disagree": 0}, "on_each_pair's_order": {"agree": 10, "disagree": 0}}, "LAK against r²SCAN": {"on_each_member's_sign": {"agree": 5, "disagree": 0}, "on_each_pair's_order": {"agree": 10, "disagree": 0}, "mean_difference": 0.01, "mean_absolute_difference_as_percent_of_the_mean_size": 4.9, "mean_absolute_difference_in_changes_between_members_as_percent_of_their_mean_size": 5.9}, "HSE06 against r²SCAN": {"on_each_member's_sign": {"agree": 5, "disagree": 0}, "on_each_pair's_order": {"agree": 10, "disagree": 0}, "mean_difference": 0.012, "mean_absolute_difference_as_percent_of_the_mean_size": 7.6, "mean_absolute_difference_in_changes_between_members_as_percent_of_their_mean_size": 9.0}}}, {"quantity": "the O 1s shift of the most changed O within 4 Å at charge +1, with the hole, in eV", "methods_and_checks": ["Plane-wave PAW DFT in VASP 6.6.1, with the potentials In_d, Ga_d_GW, Zn, O and H, at 450 eV, in a periodic amorphous cell of about 72 metal atoms, made self-consistent at the one k-point (¼, ¼, ¼). Each run begins with a rough one in PBEsol, which in a charged cell gives a BRMIX warning, as it starts from neutral atoms. Every run is a single point at a structure that r²SCAN relaxed in our DFT code, in a cell that a learned potential had quenched. A defect's structure is a minimum from a search about one site. It needn't be the lowest there, nor its charge the stable one. The cell has one defect for about 100 O, and a uniform background cancels any charge. Its O are matched to the perfect film's by the least movement, which also names any vacant site, and a distance from the defect is from the nearest of that site and its H. r²SCAN and LAK are meta-GGAs, and HSE06 is a screened hybrid. A shift is a core electron's binding energy, as XPS sees it, less its element's mean in the perfect cell. An initial-state shift has no hole, and is that of the depth of r²SCAN's 1s level, for the metals too. A shift with the hole comes from the cost in total energy of taking an electron from one atom's O 1s, In 3d, Ga 2p or Zn 2p shell and out of the cell, while the valence electrons relax, without spin, and the atoms and the other core electrons are held. That cost less the 1s level's depth is set against its mean over eight O, or two atoms of that metal, drawn at random from the perfect cell, and the difference is added to the initial-state shift. A defect's cell is aligned with the perfect one on the levels of the half of the atoms that lie furthest from the defect. The atoms described are any hydroxyl's O, the nearest metal to any H on metal and, where electrons are trapped, the nearby metal or pair of metals whose spheres gain most s electrons in r²SCAN. Beside an H, those must also match the metals that hold the electrons in our DFT code. If that leaves no O or no metal, the most changed one is added, which is that within 4 Å whose 1s level the defect moves most, up or down. In, Ga and Zn count as bonded to O within 2.65, 2.35 and 2.5 Å, and to H within 2.45, 2.2 and 2.25, and H to O within 1.3. An initial-state shift can have the wrong sign beside a defect: in our first 450 or so defects, r²SCAN's hole added 0.4 to 1.0 eV at a hydroxyl, and took 0.3 to 1.0 eV from a metal with trapped electrons, 0.2 ± 0.1 from a hydride's metal and 0.1 ± 0.2 from an O beside a vacancy. Beside a charged defect that was alone, with no free carriers, the shifts would be roughly 0.2 eV higher for each positive charge and lower for each negative one, which can be 100% of them, and that isn't added. The few drawn atoms leave the zero of the shifts with a hole unsure by about 0.04 eV, or 8% of a shift of 0.5 eV. In five defects' cells, a cutoff of 600 eV or four k-points moved r²SCAN's shifts by at most 0.01 eV, or 2% of their mean size. Between gases, such shifts were within about 5% of those of PySCF with all electrons, though each metal had only two or three gases. No larger cell was tried, and no second code has repeated a film. Against hydroxyls' measured O 1s shifts in eight crystalline hydroxides and oxyhydroxides, r²SCAN's were 14% (0.16 eV) off on average, mostly too small, which passes our bar of 25%. LAK's and HSE06's were 12% off. In amorphous InGaZnO₄, ZnGa₂O₄ and ZnAl₂O₄, seven separations of O 1s from a metal's line, less the same in that metal's own oxide, were 92% (0.23 eV) off in r²SCAN, which misses that bar, though the sources themselves scatter by 0.1 to 0.3 eV. The shifts of metal–metal bonds in GaSe and InSe had the right sign and were 33% too small, but are too few for a test. No shift at a vacancy or a hydride was checked."], "members": [{"member": "cell 1, site 100, O 137 (In3Ga)", "note": "Its form leaves a lasting rearrangement of the film.", "r²SCAN": -0.02, "LAK": -0.02, "HSE06": 0.02}, {"member": "cell 1, site 120, O 119 (InGa2)", "r²SCAN": 0.0, "LAK": 0.02, "HSE06": 0.03}, {"member": "cell 1, site 140, O 74 (InGaZn)", "note": "Its form leaves a lasting rearrangement of the film.", "r²SCAN": -0.52, "LAK": -0.53, "HSE06": -0.52}, {"member": "cell 2, site 154, O 85 (InGa2)", "note": "Its form leaves a lasting rearrangement of the film.", "r²SCAN": 0.89, "LAK": 0.92, "HSE06": 0.93}, {"member": "cell 2, site 90, O 77 (In2Ga)", "note": "Its form leaves a lasting rearrangement of the film.", "r²SCAN": -0.52, "LAK": -0.5, "HSE06": -0.54}, {"member": "cell 2, site 92, O 83 (In2Zn2)", "r²SCAN": 0.0, "LAK": 0.0, "HSE06": -0.01}, {"member": "cell 3, site 111, O 152 (InGaZn2)", "note": "Its form leaves a lasting rearrangement of the film.", "r²SCAN": 0.01, "LAK": 0.02, "HSE06": 0.01}, {"member": "cell 3, site 72, O 118 (InGaZn)", "r²SCAN": -0.64, "LAK": -0.66, "HSE06": -0.68}, {"member": "cell 3, site 85, O 102 (GaZn2)", "r²SCAN": -0.54, "LAK": -0.57, "HSE06": -0.59}, {"member": "cell 4, site 108, O 75 (Ga2Zn)", "note": "Its form leaves a lasting rearrangement of the film.", "r²SCAN": 0.3, "LAK": 0.31, "HSE06": 0.29}, {"member": "cell 4, site 151, O 106 (InGa2)", "r²SCAN": 0.6, "LAK": 0.62, "HSE06": 0.62}, {"member": "cell 4, site 88, O 103 (In3)", "r²SCAN": -0.45, "LAK": -0.43, "HSE06": -0.44}, {"member": "cell 5, site 112, O 141 (InZn2)", "note": "Its form leaves a lasting rearrangement of the film.", "r²SCAN": -1.18, "LAK": -1.21, "HSE06": -1.25}, {"member": "cell 5, site 127, O 133 (In4)", "r²SCAN": 0.09, "LAK": 0.1, "HSE06": 0.12}, {"member": "cell 5, site 91, O 145 (GaZn2)", "r²SCAN": -0.19, "LAK": -0.18, "HSE06": -0.23}, {"member": "cell 6, site 148, O 115 (InGaZn)", "r²SCAN": 0.36, "LAK": 0.38, "HSE06": 0.41}, {"member": "cell 6, site 88, O 76 (InZn3)", "r²SCAN": 0.16, "LAK": 0.12, "HSE06": 0.17}, {"member": "cell 6, site 91, O 120 (InGa2)", "r²SCAN": -0.09, "LAK": -0.06, "HSE06": -0.08}, {"member": "cell 7, site 105, O 73 (In3Ga)", "r²SCAN": 0.36, "LAK": 0.38, "HSE06": 0.4}, {"member": "cell 7, site 114, O 153 (In2Ga)", "r²SCAN": -0.18, "LAK": -0.15, "HSE06": -0.18}, {"member": "cell 7, site 75, O 145 (InZn3)", "r²SCAN": -0.05, "LAK": -0.09, "HSE06": -0.09}, {"member": "cell 8, site 156, O 143 (In2GaZn)", "r²SCAN": 0.17, "LAK": 0.17, "HSE06": 0.16}, {"member": "cell 8, site 166, O 130 (In2Ga2)", "r²SCAN": 0.53, "LAK": 0.52, "HSE06": 0.56}, {"member": "cell 8, site 93, O 139 (In2Ga)", "r²SCAN": -0.05, "LAK": -0.02, "HSE06": -0.04}], "agreement": {"margin": 0.05, "all methods": {"on_each_member's_sign": {"agree": 18, "disagree": 0, "too_close_to_tell": 6}, "on_each_pair's_order": {"agree": 251, "disagree": 0, "too_close_to_tell": 25}}, "LAK against r²SCAN": {"on_each_member's_sign": {"agree": 18, "disagree": 0, "too_close_to_tell": 6}, "on_each_pair's_order": {"agree": 252, "disagree": 0, "too_close_to_tell": 24}, "mean_difference": 0.00417, "mean_absolute_difference_as_percent_of_the_mean_size": 5.8, "mean_absolute_difference_in_changes_between_members_as_percent_of_their_mean_size": 5.0}, "HSE06 against r²SCAN": {"on_each_member's_sign": {"agree": 18, "disagree": 0, "too_close_to_tell": 6}, "on_each_pair's_order": {"agree": 252, "disagree": 0, "too_close_to_tell": 24}, "mean_difference": 0.00125, "mean_absolute_difference_as_percent_of_the_mean_size": 7.7, "mean_absolute_difference_in_changes_between_members_as_percent_of_their_mean_size": 7.2}}}, {"quantity": "the O 1s shift of the most changed O within 4 Å at charge −1 (with two electrons trapped on metals), with the hole, in eV", "methods_and_checks": ["Plane-wave PAW DFT in VASP 6.6.1, with the potentials In_d, Ga_d_GW, Zn, O and H, at 450 eV, in a periodic amorphous cell of about 72 metal atoms, made self-consistent at the one k-point (¼, ¼, ¼). Each run begins with a rough one in PBEsol, which in a charged cell gives a BRMIX warning, as it starts from neutral atoms. Every run is a single point at a structure that r²SCAN relaxed in our DFT code, in a cell that a learned potential had quenched. A defect's structure is a minimum from a search about one site. It needn't be the lowest there, nor its charge the stable one. The cell has one defect for about 100 O, and a uniform background cancels any charge. Its O are matched to the perfect film's by the least movement, which also names any vacant site, and a distance from the defect is from the nearest of that site and its H. r²SCAN and LAK are meta-GGAs, and HSE06 is a screened hybrid. A shift is a core electron's binding energy, as XPS sees it, less its element's mean in the perfect cell. An initial-state shift has no hole, and is that of the depth of r²SCAN's 1s level, for the metals too. A shift with the hole comes from the cost in total energy of taking an electron from one atom's O 1s, In 3d, Ga 2p or Zn 2p shell and out of the cell, while the valence electrons relax, without spin, and the atoms and the other core electrons are held. That cost less the 1s level's depth is set against its mean over eight O, or two atoms of that metal, drawn at random from the perfect cell, and the difference is added to the initial-state shift. A defect's cell is aligned with the perfect one on the levels of the half of the atoms that lie furthest from the defect. The atoms described are any hydroxyl's O, the nearest metal to any H on metal and, where electrons are trapped, the nearby metal or pair of metals whose spheres gain most s electrons in r²SCAN. Beside an H, those must also match the metals that hold the electrons in our DFT code. If that leaves no O or no metal, the most changed one is added, which is that within 4 Å whose 1s level the defect moves most, up or down. In, Ga and Zn count as bonded to O within 2.65, 2.35 and 2.5 Å, and to H within 2.45, 2.2 and 2.25, and H to O within 1.3. An initial-state shift can have the wrong sign beside a defect: in our first 450 or so defects, r²SCAN's hole added 0.4 to 1.0 eV at a hydroxyl, and took 0.3 to 1.0 eV from a metal with trapped electrons, 0.2 ± 0.1 from a hydride's metal and 0.1 ± 0.2 from an O beside a vacancy. Beside a charged defect that was alone, with no free carriers, the shifts would be roughly 0.2 eV higher for each positive charge and lower for each negative one, which can be 100% of them, and that isn't added. The few drawn atoms leave the zero of the shifts with a hole unsure by about 0.04 eV, or 8% of a shift of 0.5 eV. In five defects' cells, a cutoff of 600 eV or four k-points moved r²SCAN's shifts by at most 0.01 eV, or 2% of their mean size. Between gases, such shifts were within about 5% of those of PySCF with all electrons, though each metal had only two or three gases. No larger cell was tried, and no second code has repeated a film. Against hydroxyls' measured O 1s shifts in eight crystalline hydroxides and oxyhydroxides, r²SCAN's were 14% (0.16 eV) off on average, mostly too small, which passes our bar of 25%. LAK's and HSE06's were 12% off. In amorphous InGaZnO₄, ZnGa₂O₄ and ZnAl₂O₄, seven separations of O 1s from a metal's line, less the same in that metal's own oxide, were 92% (0.23 eV) off in r²SCAN, which misses that bar, though the sources themselves scatter by 0.1 to 0.3 eV. The shifts of metal–metal bonds in GaSe and InSe had the right sign and were 33% too small, but are too few for a test. No shift at a vacancy or a hydride was checked."], "members": [{"member": "cell 1, site 100, O 138 (InGaZn)", "note": "Its form is shallow in r²SCAN, and may ionise in a larger cell. Its form lies over another that a wider search found at its site. Its form is of a sort that in HSE06 is almost never as stable as charge +1, except in Ga-rich films with no In.", "r²SCAN": -0.82, "LAK": -0.86, "HSE06": -0.85}, {"member": "cell 1, site 100, from a later search, O 120 (InGa2)", "note": "Its form is of a sort that in HSE06 is almost never as stable as charge +1, except in Ga-rich films with no In.", "r²SCAN": -0.16, "LAK": -0.17, "HSE06": -0.14}, {"member": "cell 1, site 120, O 135 (InGaZn2)", "note": "Its form is shallow in r²SCAN, and may ionise in a larger cell. Its form lies over another that a wider search found at its site. Its form is of a sort that in HSE06 is almost never as stable as charge +1, except in Ga-rich films with no In.", "r²SCAN": -0.72, "LAK": -0.8, "HSE06": -0.75}, {"member": "cell 1, site 120, from a later search, O 86 (In2Zn2)", "note": "Its form lies over another that a wider search found at its site. Its form is of a sort that in HSE06 is almost never as stable as charge +1, except in Ga-rich films with no In.", "r²SCAN": -0.08, "LAK": -0.1, "HSE06": -0.07}, {"member": "cell 1, site 140, O 84 (GaZn2)", "note": "Its form leaves a lasting rearrangement of the film. Its form lies over another that a wider search found at its site. Its form is of a sort that in HSE06 is almost never as stable as charge +1, except in Ga-rich films with no In.", "r²SCAN": -0.41, "LAK": -0.42, "HSE06": -0.45}, {"member": "cell 2, site 154, O 93 (InGa2)", "note": "Its form lies over another that a wider search found at its site. Its form is of a sort that in HSE06 is almost never as stable as charge +1, except in Ga-rich films with no In.", "r²SCAN": 0.05, "LAK": 0.07, "HSE06": 0.04}, {"member": "cell 2, site 90, O 164 (InZn2)", "note": "Its form is shallow in r²SCAN, and may ionise in a larger cell. Its form lies over another that a wider search found at its site. Its form is of a sort that in HSE06 is almost never as stable as charge +1, except in Ga-rich films with no In.", "r²SCAN": -1.16, "LAK": -1.19, "HSE06": -1.24}, {"member": "cell 2, site 92, O 83 (InZn2)", "note": "Its form lies over another that a wider search found at its site. Its form is of a sort that in HSE06 is almost never as stable as charge +1, except in Ga-rich films with no In.", "r²SCAN": -0.91, "LAK": -0.97, "HSE06": -0.96}, {"member": "cell 3, site 111, O 135 (InGa2Zn)", "note": "Its form lies over another that a wider search found at its site. Its form is of a sort that in HSE06 is almost never as stable as charge +1, except in Ga-rich films with no In.", "r²SCAN": 0.23, "LAK": 0.22, "HSE06": 0.23}, {"member": "cell 3, site 111, from a later search, O 80 (InGa2)", "note": "Its form is shallow in r²SCAN, and may ionise in a larger cell. Its form is of a sort that in HSE06 is almost never as stable as charge +1, except in Ga-rich films with no In.", "r²SCAN": -0.46, "LAK": -0.48, "HSE06": -0.49}, {"member": "cell 3, site 72, O 125 (In3)", "note": "Its form is shallow in r²SCAN, and may ionise in a larger cell. Its form lies over another that a wider search found at its site. Its form is of a sort that in HSE06 is almost never as stable as charge +1, except in Ga-rich films with no In.", "r²SCAN": -0.46, "LAK": -0.46, "HSE06": -0.44}, {"member": "cell 3, site 85, O 153 (InGaZn)", "note": "Its form is shallow in r²SCAN, and may ionise in a larger cell. Its form lies over another that a wider search found at its site. Its form is of a sort that in HSE06 is almost never as stable as charge +1, except in Ga-rich films with no In.", "r²SCAN": -0.52, "LAK": -0.53, "HSE06": -0.56}, {"member": "cell 3, site 85, from a later search, O 82 (InGa2)", "note": "Its form is shallow in r²SCAN, and may ionise in a larger cell. Its form is of a sort that in HSE06 is almost never as stable as charge +1, except in Ga-rich films with no In.", "r²SCAN": -0.78, "LAK": -0.79, "HSE06": -0.83}, {"member": "cell 4, site 108, O 145 (In2Ga)", "note": "Its form is of a sort that in HSE06 is almost never as stable as charge +1, except in Ga-rich films with no In.", "r²SCAN": -0.5, "LAK": -0.48, "HSE06": -0.51}, {"member": "cell 4, site 151, O 154 (Ga2Zn2)", "note": "Its form is shallow in r²SCAN, and may ionise in a larger cell. Its form lies over another that a wider search found at its site. Its form is of a sort that in HSE06 is almost never as stable as charge +1, except in Ga-rich films with no In.", "r²SCAN": 0.44, "LAK": 0.41, "HSE06": 0.41}, {"member": "cell 4, site 151, from a later search, O 129 (In3Zn)", "note": "Its form is of a sort that in HSE06 is almost never as stable as charge +1, except in Ga-rich films with no In.", "r²SCAN": -0.69, "LAK": -0.7, "HSE06": -0.71}, {"member": "cell 4, site 88, O 118 (In2GaZn)", "note": "Its form is shallow in r²SCAN, and may ionise in a larger cell. Its form lies over another that a wider search found at its site. Its form is of a sort that in HSE06 is almost never as stable as charge +1, except in Ga-rich films with no In.", "r²SCAN": -0.16, "LAK": -0.19, "HSE06": -0.19}, {"member": "cell 4, site 88, from a later search, O 96 (Ga2Zn)", "note": "Its form is of a sort that in HSE06 is almost never as stable as charge +1, except in Ga-rich films with no In.", "r²SCAN": -0.46, "LAK": -0.47, "HSE06": -0.5}, {"member": "cell 5, site 112, O 130 (InGaZn)", "note": "Its form is of a sort that in HSE06 is almost never as stable as charge +1, except in Ga-rich films with no In.", "r²SCAN": -0.33, "LAK": -0.33, "HSE06": -0.36}, {"member": "cell 5, site 127, O 123 (InGaZn)", "note": "Its form lies over another that a wider search found at its site. Its form is of a sort that in HSE06 is almost never as stable as charge +1, except in Ga-rich films with no In.", "r²SCAN": -0.57, "LAK": -0.58, "HSE06": -0.59}, {"member": "cell 5, site 127, from a later search, O 123 (In2GaZn)", "note": "Its form is shallow in r²SCAN, and may ionise in a larger cell. Its form is of a sort that in HSE06 is almost never as stable as charge +1, except in Ga-rich films with no In.", "r²SCAN": -0.24, "LAK": -0.27, "HSE06": -0.28}, {"member": "cell 5, site 91, O 138 (InGaZn)", "note": "Its form lies over another that a wider search found at its site. Its form is of a sort that in HSE06 is almost never as stable as charge +1, except in Ga-rich films with no In.", "r²SCAN": -0.37, "LAK": -0.37, "HSE06": -0.39}, {"member": "cell 6, site 148, O 103 (Ga2Zn)", "note": "Its form is of a sort that in HSE06 is almost never as stable as charge +1, except in Ga-rich films with no In.", "r²SCAN": -0.3, "LAK": -0.32, "HSE06": -0.3}, {"member": "cell 6, site 88, O 159 (GaZn2)", "note": "Its form is shallow in r²SCAN, and may ionise in a larger cell. Its form is of a sort that in HSE06 is almost never as stable as charge +1, except in Ga-rich films with no In.", "r²SCAN": -0.77, "LAK": -0.8, "HSE06": -0.82}, {"member": "cell 6, site 91, O 104 (In2Zn2)", "note": "Its form leaves a lasting rearrangement of the film. Its form is of a sort that in HSE06 is almost never as stable as charge +1, except in Ga-rich films with no In.", "r²SCAN": -0.53, "LAK": -0.56, "HSE06": -0.54}, {"member": "cell 7, site 105, O 138 (InGaZn)", "note": "Its form is shallow in r²SCAN, and may ionise in a larger cell. Its form lies over another that a wider search found at its site. Its form is of a sort that in HSE06 is almost never as stable as charge +1, except in Ga-rich films with no In.", "r²SCAN": -0.32, "LAK": -0.31, "HSE06": -0.35}, {"member": "cell 7, site 75, O 112 (Ga2Zn)", "note": "Its form leaves a lasting rearrangement of the film. Its form lies over another that a wider search found at its site. Its form is of a sort that in HSE06 is almost never as stable as charge +1, except in Ga-rich films with no In.", "r²SCAN": -0.09, "LAK": -0.1, "HSE06": -0.09}, {"member": "cell 8, site 166, O 130 (In2Ga2)", "note": "Its form is of a sort that in HSE06 is almost never as stable as charge +1, except in Ga-rich films with no In.", "r²SCAN": 0.33, "LAK": 0.33, "HSE06": 0.33}, {"member": "cell 8, site 93, O 107 (GaZn2)", "note": "Its form is shallow in r²SCAN, and may ionise in a larger cell. Its form is of a sort that in HSE06 is almost never as stable as charge +1, except in Ga-rich films with no In.", "r²SCAN": -0.53, "LAK": -0.56, "HSE06": -0.59}], "agreement": {"margin": 0.05, "all methods": {"on_each_member's_sign": {"agree": 28, "disagree": 0, "too_close_to_tell": 1}, "on_each_pair's_order": {"agree": 366, "disagree": 0, "too_close_to_tell": 40}}, "LAK against r²SCAN": {"on_each_member's_sign": {"agree": 28, "disagree": 0, "too_close_to_tell": 1}, "on_each_pair's_order": {"agree": 370, "disagree": 0, "too_close_to_tell": 36}, "mean_difference": -0.0169, "mean_absolute_difference_as_percent_of_the_mean_size": 4.4, "mean_absolute_difference_in_changes_between_members_as_percent_of_their_mean_size": 5.5}, "HSE06 against r²SCAN": {"on_each_member's_sign": {"agree": 28, "disagree": 0, "too_close_to_tell": 1}, "on_each_pair's_order": {"agree": 370, "disagree": 0, "too_close_to_tell": 36}, "mean_difference": -0.0241, "mean_absolute_difference_as_percent_of_the_mean_size": 6.0, "mean_absolute_difference_in_changes_between_members_as_percent_of_their_mean_size": 6.5}}}, {"quantity": "the Zn 2p shift of the nearest metal to an H on metal at charge +1, with the hole, in eV", "methods_and_checks": ["Plane-wave PAW DFT in VASP 6.6.1, with the potentials In_d, Ga_d_GW, Zn, O and H, at 450 eV, in a periodic amorphous cell of about 72 metal atoms, made self-consistent at the one k-point (¼, ¼, ¼). Each run begins with a rough one in PBEsol, which in a charged cell gives a BRMIX warning, as it starts from neutral atoms. Every run is a single point at a structure that r²SCAN relaxed in our DFT code, in a cell that a learned potential had quenched. A defect's structure is a minimum from a search about one site. It needn't be the lowest there, nor its charge the stable one. The cell has one defect for about 100 O, and a uniform background cancels any charge. Its O are matched to the perfect film's by the least movement, which also names any vacant site, and a distance from the defect is from the nearest of that site and its H. r²SCAN and LAK are meta-GGAs, and HSE06 is a screened hybrid. A shift is a core electron's binding energy, as XPS sees it, less its element's mean in the perfect cell. An initial-state shift has no hole, and is that of the depth of r²SCAN's 1s level, for the metals too. A shift with the hole comes from the cost in total energy of taking an electron from one atom's O 1s, In 3d, Ga 2p or Zn 2p shell and out of the cell, while the valence electrons relax, without spin, and the atoms and the other core electrons are held. That cost less the 1s level's depth is set against its mean over eight O, or two atoms of that metal, drawn at random from the perfect cell, and the difference is added to the initial-state shift. A defect's cell is aligned with the perfect one on the levels of the half of the atoms that lie furthest from the defect. The atoms described are any hydroxyl's O, the nearest metal to any H on metal and, where electrons are trapped, the nearby metal or pair of metals whose spheres gain most s electrons in r²SCAN. Beside an H, those must also match the metals that hold the electrons in our DFT code. If that leaves no O or no metal, the most changed one is added, which is that within 4 Å whose 1s level the defect moves most, up or down. In, Ga and Zn count as bonded to O within 2.65, 2.35 and 2.5 Å, and to H within 2.45, 2.2 and 2.25, and H to O within 1.3. An initial-state shift can have the wrong sign beside a defect: in our first 450 or so defects, r²SCAN's hole added 0.4 to 1.0 eV at a hydroxyl, and took 0.3 to 1.0 eV from a metal with trapped electrons, 0.2 ± 0.1 from a hydride's metal and 0.1 ± 0.2 from an O beside a vacancy. Beside a charged defect that was alone, with no free carriers, the shifts would be roughly 0.2 eV higher for each positive charge and lower for each negative one, which can be 100% of them, and that isn't added. The few drawn atoms leave the zero of the shifts with a hole unsure by about 0.04 eV, or 8% of a shift of 0.5 eV. In five defects' cells, a cutoff of 600 eV or four k-points moved r²SCAN's shifts by at most 0.01 eV, or 2% of their mean size. Between gases, such shifts were within about 5% of those of PySCF with all electrons, though each metal had only two or three gases. No larger cell was tried, and no second code has repeated a film. Against hydroxyls' measured O 1s shifts in eight crystalline hydroxides and oxyhydroxides, r²SCAN's were 14% (0.16 eV) off on average, mostly too small, which passes our bar of 25%. LAK's and HSE06's were 12% off. In amorphous InGaZnO₄, ZnGa₂O₄ and ZnAl₂O₄, seven separations of O 1s from a metal's line, less the same in that metal's own oxide, were 92% (0.23 eV) off in r²SCAN, which misses that bar, though the sources themselves scatter by 0.1 to 0.3 eV. The shifts of metal–metal bonds in GaSe and InSe had the right sign and were 33% too small, but are too few for a test. No shift at a vacancy or a hydride was checked."], "members": [{"member": "cell 1, site 120, Zn 59 (3 O and 1 H)", "r²SCAN": 0.31, "LAK": 0.31, "HSE06": 0.28}, {"member": "cell 3, site 85, Zn 50 (3 O and 1 H)", "r²SCAN": 0.61, "LAK": 0.6, "HSE06": 0.62}, {"member": "cell 4, site 151, Zn 60 (4 O and 1 H)", "r²SCAN": -0.08, "LAK": -0.12, "HSE06": -0.12}, {"member": "cell 5, site 112, Zn 62 (4 O and 1 H)", "note": "Its form leaves a lasting rearrangement of the film.", "r²SCAN": -0.07, "LAK": -0.08, "HSE06": -0.06}, {"member": "cell 5, site 127, Zn 52 (3 O and 1 H)", "r²SCAN": 0.7, "LAK": 0.73, "HSE06": 0.73}, {"member": "cell 5, site 91, Zn 49 (3 O and 1 H)", "r²SCAN": 0.15, "LAK": 0.13, "HSE06": 0.15}, {"member": "cell 6, site 88, Zn 63 (3 O and 1 H)", "r²SCAN": 0.32, "LAK": 0.34, "HSE06": 0.33}, {"member": "cell 6, site 91, Zn 71 (3 O and 1 H)", "r²SCAN": 0.52, "LAK": 0.5, "HSE06": 0.55}, {"member": "cell 8, site 156, Zn 69 (3 O and 1 H)", "r²SCAN": 0.14, "LAK": 0.13, "HSE06": 0.12}], "agreement": {"margin": 0.05, "all methods": {"on_each_member's_sign": {"agree": 9, "disagree": 0}, "on_each_pair's_order": {"agree": 33, "disagree": 0, "too_close_to_tell": 3}}, "LAK against r²SCAN": {"on_each_member's_sign": {"agree": 9, "disagree": 0}, "on_each_pair's_order": {"agree": 33, "disagree": 0, "too_close_to_tell": 3}, "mean_difference": -0.00667, "mean_absolute_difference_as_percent_of_the_mean_size": 5.5, "mean_absolute_difference_in_changes_between_members_as_percent_of_their_mean_size": 7.2}, "HSE06 against r²SCAN": {"on_each_member's_sign": {"agree": 9, "disagree": 0}, "on_each_pair's_order": {"agree": 33, "disagree": 0, "too_close_to_tell": 3}, "mean_difference": 0.0, "mean_absolute_difference_as_percent_of_the_mean_size": 6.2, "mean_absolute_difference_in_changes_between_members_as_percent_of_their_mean_size": 8.7}}}, {"quantity": "the Zn 2p shift of a metal with a share of the trapped electrons at charge −1 (with two electrons trapped on metals), with the hole, in eV", "methods_and_checks": ["Plane-wave PAW DFT in VASP 6.6.1, with the potentials In_d, Ga_d_GW, Zn, O and H, at 450 eV, in a periodic amorphous cell of about 72 metal atoms, made self-consistent at the one k-point (¼, ¼, ¼). Each run begins with a rough one in PBEsol, which in a charged cell gives a BRMIX warning, as it starts from neutral atoms. Every run is a single point at a structure that r²SCAN relaxed in our DFT code, in a cell that a learned potential had quenched. A defect's structure is a minimum from a search about one site. It needn't be the lowest there, nor its charge the stable one. The cell has one defect for about 100 O, and a uniform background cancels any charge. Its O are matched to the perfect film's by the least movement, which also names any vacant site, and a distance from the defect is from the nearest of that site and its H. r²SCAN and LAK are meta-GGAs, and HSE06 is a screened hybrid. A shift is a core electron's binding energy, as XPS sees it, less its element's mean in the perfect cell. An initial-state shift has no hole, and is that of the depth of r²SCAN's 1s level, for the metals too. A shift with the hole comes from the cost in total energy of taking an electron from one atom's O 1s, In 3d, Ga 2p or Zn 2p shell and out of the cell, while the valence electrons relax, without spin, and the atoms and the other core electrons are held. That cost less the 1s level's depth is set against its mean over eight O, or two atoms of that metal, drawn at random from the perfect cell, and the difference is added to the initial-state shift. A defect's cell is aligned with the perfect one on the levels of the half of the atoms that lie furthest from the defect. The atoms described are any hydroxyl's O, the nearest metal to any H on metal and, where electrons are trapped, the nearby metal or pair of metals whose spheres gain most s electrons in r²SCAN. Beside an H, those must also match the metals that hold the electrons in our DFT code. If that leaves no O or no metal, the most changed one is added, which is that within 4 Å whose 1s level the defect moves most, up or down. In, Ga and Zn count as bonded to O within 2.65, 2.35 and 2.5 Å, and to H within 2.45, 2.2 and 2.25, and H to O within 1.3. An initial-state shift can have the wrong sign beside a defect: in our first 450 or so defects, r²SCAN's hole added 0.4 to 1.0 eV at a hydroxyl, and took 0.3 to 1.0 eV from a metal with trapped electrons, 0.2 ± 0.1 from a hydride's metal and 0.1 ± 0.2 from an O beside a vacancy. Beside a charged defect that was alone, with no free carriers, the shifts would be roughly 0.2 eV higher for each positive charge and lower for each negative one, which can be 100% of them, and that isn't added. The few drawn atoms leave the zero of the shifts with a hole unsure by about 0.04 eV, or 8% of a shift of 0.5 eV. In five defects' cells, a cutoff of 600 eV or four k-points moved r²SCAN's shifts by at most 0.01 eV, or 2% of their mean size. Between gases, such shifts were within about 5% of those of PySCF with all electrons, though each metal had only two or three gases. No larger cell was tried, and no second code has repeated a film. Against hydroxyls' measured O 1s shifts in eight crystalline hydroxides and oxyhydroxides, r²SCAN's were 14% (0.16 eV) off on average, mostly too small, which passes our bar of 25%. LAK's and HSE06's were 12% off. In amorphous InGaZnO₄, ZnGa₂O₄ and ZnAl₂O₄, seven separations of O 1s from a metal's line, less the same in that metal's own oxide, were 92% (0.23 eV) off in r²SCAN, which misses that bar, though the sources themselves scatter by 0.1 to 0.3 eV. The shifts of metal–metal bonds in GaSe and InSe had the right sign and were 33% too small, but are too few for a test. No shift at a vacancy or a hydride was checked."], "members": [{"member": "cell 1, site 120, from a later search, Zn 59 (3 O)", "note": "Its form lies over another that a wider search found at its site. Its form is of a sort that in HSE06 is almost never as stable as charge +1, except in Ga-rich films with no In.", "r²SCAN": 0.0, "LAK": -0.04, "HSE06": -0.05}, {"member": "cell 2, site 90, Zn 53 (3 O)", "note": "Its form is shallow in r²SCAN, and may ionise in a larger cell. Its form lies over another that a wider search found at its site. Its form is of a sort that in HSE06 is almost never as stable as charge +1, except in Ga-rich films with no In.", "r²SCAN": -0.35, "LAK": -0.38, "HSE06": -0.42}, {"member": "cell 3, site 111, from a later search, Zn 63 (3 O and 1 H)", "note": "Its form is shallow in r²SCAN, and may ionise in a larger cell. Its form is of a sort that in HSE06 is almost never as stable as charge +1, except in Ga-rich films with no In.", "r²SCAN": -0.02, "LAK": -0.1, "HSE06": -0.1}, {"member": "cell 3, site 72, Zn 51 (3 O)", "note": "Its form is shallow in r²SCAN, and may ionise in a larger cell. Its form lies over another that a wider search found at its site. Its form is of a sort that in HSE06 is almost never as stable as charge +1, except in Ga-rich films with no In.", "r²SCAN": -0.42, "LAK": -0.48, "HSE06": -0.49}, {"member": "cell 3, site 85, Zn 50 (2 O)", "note": "Its form is shallow in r²SCAN, and may ionise in a larger cell. Its form lies over another that a wider search found at its site. Its form is of a sort that in HSE06 is almost never as stable as charge +1, except in Ga-rich films with no In.", "r²SCAN": 0.01, "LAK": 0.0, "HSE06": -0.07}, {"member": "cell 3, site 85, Zn 66 (3 O)", "note": "Its form is shallow in r²SCAN, and may ionise in a larger cell. Its form lies over another that a wider search found at its site. Its form is of a sort that in HSE06 is almost never as stable as charge +1, except in Ga-rich films with no In.", "r²SCAN": -0.22, "LAK": -0.23, "HSE06": -0.29}, {"member": "cell 3, site 85, from a later search, Zn 50 (3 O)", "note": "Its form is shallow in r²SCAN, and may ionise in a larger cell. Its form is of a sort that in HSE06 is almost never as stable as charge +1, except in Ga-rich films with no In.", "r²SCAN": -0.1, "LAK": -0.15, "HSE06": -0.16}, {"member": "cell 4, site 151, Zn 60 (3 O)", "note": "Its form is shallow in r²SCAN, and may ionise in a larger cell. Its form lies over another that a wider search found at its site. Its form is of a sort that in HSE06 is almost never as stable as charge +1, except in Ga-rich films with no In.", "r²SCAN": 0.09, "LAK": 0.06, "HSE06": 0.03}, {"member": "cell 5, site 127, Zn 70 (3 O)", "note": "Its form lies over another that a wider search found at its site. Its form is of a sort that in HSE06 is almost never as stable as charge +1, except in Ga-rich films with no In.", "r²SCAN": 0.07, "LAK": 0.04, "HSE06": 0.03}], "agreement": {"margin": 0.05, "all methods": {"on_each_member's_sign": {"agree": 4, "disagree": 0, "too_close_to_tell": 5}, "on_each_pair's_order": {"agree": 30, "disagree": 0, "too_close_to_tell": 6}}, "LAK against r²SCAN": {"on_each_member's_sign": {"agree": 5, "disagree": 0, "too_close_to_tell": 4}, "on_each_pair's_order": {"agree": 30, "disagree": 0, "too_close_to_tell": 6}, "mean_difference": -0.0378, "mean_absolute_difference_as_percent_of_the_mean_size": 26.6, "mean_absolute_difference_in_changes_between_members_as_percent_of_their_mean_size": 12.4}, "HSE06 against r²SCAN": {"on_each_member's_sign": {"agree": 4, "disagree": 0, "too_close_to_tell": 5}, "on_each_pair's_order": {"agree": 32, "disagree": 0, "too_close_to_tell": 4}, "mean_difference": -0.0644, "mean_absolute_difference_as_percent_of_the_mean_size": 45.3, "mean_absolute_difference_in_changes_between_members_as_percent_of_their_mean_size": 7.3}}}, {"quantity": "the Zn 2p shift of the nearest metal to an H on metal at charge −1 (with two electrons trapped on metals), with the hole, in eV", "methods_and_checks": ["Plane-wave PAW DFT in VASP 6.6.1, with the potentials In_d, Ga_d_GW, Zn, O and H, at 450 eV, in a periodic amorphous cell of about 72 metal atoms, made self-consistent at the one k-point (¼, ¼, ¼). Each run begins with a rough one in PBEsol, which in a charged cell gives a BRMIX warning, as it starts from neutral atoms. Every run is a single point at a structure that r²SCAN relaxed in our DFT code, in a cell that a learned potential had quenched. A defect's structure is a minimum from a search about one site. It needn't be the lowest there, nor its charge the stable one. The cell has one defect for about 100 O, and a uniform background cancels any charge. Its O are matched to the perfect film's by the least movement, which also names any vacant site, and a distance from the defect is from the nearest of that site and its H. r²SCAN and LAK are meta-GGAs, and HSE06 is a screened hybrid. A shift is a core electron's binding energy, as XPS sees it, less its element's mean in the perfect cell. An initial-state shift has no hole, and is that of the depth of r²SCAN's 1s level, for the metals too. A shift with the hole comes from the cost in total energy of taking an electron from one atom's O 1s, In 3d, Ga 2p or Zn 2p shell and out of the cell, while the valence electrons relax, without spin, and the atoms and the other core electrons are held. That cost less the 1s level's depth is set against its mean over eight O, or two atoms of that metal, drawn at random from the perfect cell, and the difference is added to the initial-state shift. A defect's cell is aligned with the perfect one on the levels of the half of the atoms that lie furthest from the defect. The atoms described are any hydroxyl's O, the nearest metal to any H on metal and, where electrons are trapped, the nearby metal or pair of metals whose spheres gain most s electrons in r²SCAN. Beside an H, those must also match the metals that hold the electrons in our DFT code. If that leaves no O or no metal, the most changed one is added, which is that within 4 Å whose 1s level the defect moves most, up or down. In, Ga and Zn count as bonded to O within 2.65, 2.35 and 2.5 Å, and to H within 2.45, 2.2 and 2.25, and H to O within 1.3. An initial-state shift can have the wrong sign beside a defect: in our first 450 or so defects, r²SCAN's hole added 0.4 to 1.0 eV at a hydroxyl, and took 0.3 to 1.0 eV from a metal with trapped electrons, 0.2 ± 0.1 from a hydride's metal and 0.1 ± 0.2 from an O beside a vacancy. Beside a charged defect that was alone, with no free carriers, the shifts would be roughly 0.2 eV higher for each positive charge and lower for each negative one, which can be 100% of them, and that isn't added. The few drawn atoms leave the zero of the shifts with a hole unsure by about 0.04 eV, or 8% of a shift of 0.5 eV. In five defects' cells, a cutoff of 600 eV or four k-points moved r²SCAN's shifts by at most 0.01 eV, or 2% of their mean size. Between gases, such shifts were within about 5% of those of PySCF with all electrons, though each metal had only two or three gases. No larger cell was tried, and no second code has repeated a film. Against hydroxyls' measured O 1s shifts in eight crystalline hydroxides and oxyhydroxides, r²SCAN's were 14% (0.16 eV) off on average, mostly too small, which passes our bar of 25%. LAK's and HSE06's were 12% off. In amorphous InGaZnO₄, ZnGa₂O₄ and ZnAl₂O₄, seven separations of O 1s from a metal's line, less the same in that metal's own oxide, were 92% (0.23 eV) off in r²SCAN, which misses that bar, though the sources themselves scatter by 0.1 to 0.3 eV. The shifts of metal–metal bonds in GaSe and InSe had the right sign and were 33% too small, but are too few for a test. No shift at a vacancy or a hydride was checked."], "members": [{"member": "cell 1, site 120, from a later search, Zn 62 (4 O and 1 H)", "note": "Its form lies over another that a wider search found at its site. Its form is of a sort that in HSE06 is almost never as stable as charge +1, except in Ga-rich films with no In.", "r²SCAN": -0.05, "LAK": -0.08, "HSE06": -0.08}, {"member": "cell 2, site 90, Zn 51 (4 O and 1 H)", "note": "Its form is shallow in r²SCAN, and may ionise in a larger cell. Its form lies over another that a wider search found at its site. Its form is of a sort that in HSE06 is almost never as stable as charge +1, except in Ga-rich films with no In.", "r²SCAN": -0.43, "LAK": -0.43, "HSE06": -0.49}, {"member": "cell 2, site 92, Zn 56 (3 O and 1 H)", "note": "Its form lies over another that a wider search found at its site. Its form is of a sort that in HSE06 is almost never as stable as charge +1, except in Ga-rich films with no In.", "r²SCAN": 0.27, "LAK": 0.29, "HSE06": 0.22}, {"member": "cell 3, site 111, Zn 63 (3 O and 1 H)", "note": "Its form lies over another that a wider search found at its site. Its form is of a sort that in HSE06 is almost never as stable as charge +1, except in Ga-rich films with no In.", "r²SCAN": 0.23, "LAK": 0.17, "HSE06": 0.2}, {"member": "cell 3, site 85, from a later search, Zn 59 (3 O and 1 H)", "note": "Its form is shallow in r²SCAN, and may ionise in a larger cell. Its form is of a sort that in HSE06 is almost never as stable as charge +1, except in Ga-rich films with no In.", "r²SCAN": -0.19, "LAK": -0.25, "HSE06": -0.22}, {"member": "cell 4, site 108, Zn 69 (3 O and 1 H)", "note": "Its form is of a sort that in HSE06 is almost never as stable as charge +1, except in Ga-rich films with no In.", "r²SCAN": 0.22, "LAK": 0.19, "HSE06": 0.18}, {"member": "cell 4, site 151, from a later search, Zn 60 (3 O and 1 H)", "note": "Its form is of a sort that in HSE06 is almost never as stable as charge +1, except in Ga-rich films with no In.", "r²SCAN": 0.18, "LAK": 0.13, "HSE06": 0.14}, {"member": "cell 4, site 88, from a later search, Zn 62 (4 O and 1 H)", "note": "Its form is of a sort that in HSE06 is almost never as stable as charge +1, except in Ga-rich films with no In.", "r²SCAN": -0.02, "LAK": -0.02, "HSE06": -0.04}, {"member": "cell 5, site 112, Zn 62 (3 O and 1 H)", "note": "Its form is of a sort that in HSE06 is almost never as stable as charge +1, except in Ga-rich films with no In.", "r²SCAN": 0.25, "LAK": 0.23, "HSE06": 0.24}, {"member": "cell 5, site 127, from a later search, Zn 52 (3 O and 1 H)", "note": "Its form is shallow in r²SCAN, and may ionise in a larger cell. Its form is of a sort that in HSE06 is almost never as stable as charge +1, except in Ga-rich films with no In.", "r²SCAN": 0.09, "LAK": 0.05, "HSE06": 0.05}, {"member": "cell 5, site 91, Zn 49 (3 O and 1 H)", "note": "Its form lies over another that a wider search found at its site. Its form is of a sort that in HSE06 is almost never as stable as charge +1, except in Ga-rich films with no In.", "r²SCAN": 0.02, "LAK": -0.01, "HSE06": 0.0}, {"member": "cell 6, site 88, Zn 63 (3 O and 1 H)", "note": "Its form is shallow in r²SCAN, and may ionise in a larger cell. Its form is of a sort that in HSE06 is almost never as stable as charge +1, except in Ga-rich films with no In.", "r²SCAN": 0.07, "LAK": 0.06, "HSE06": 0.04}, {"member": "cell 6, site 91, Zn 71 (3 O and 1 H)", "note": "Its form leaves a lasting rearrangement of the film. Its form is of a sort that in HSE06 is almost never as stable as charge +1, except in Ga-rich films with no In.", "r²SCAN": -0.05, "LAK": -0.1, "HSE06": -0.12}, {"member": "cell 8, site 93, Zn 61 (3 O and 1 H)", "note": "Its form is shallow in r²SCAN, and may ionise in a larger cell. Its form is of a sort that in HSE06 is almost never as stable as charge +1, except in Ga-rich films with no In.", "r²SCAN": 0.1, "LAK": 0.02, "HSE06": 0.08}], "agreement": {"margin": 0.05, "all methods": {"on_each_member's_sign": {"agree": 7, "disagree": 0, "too_close_to_tell": 7}, "on_each_pair's_order": {"agree": 72, "disagree": 0, "too_close_to_tell": 19}}, "LAK against r²SCAN": {"on_each_member's_sign": {"agree": 8, "disagree": 0, "too_close_to_tell": 6}, "on_each_pair's_order": {"agree": 73, "disagree": 0, "too_close_to_tell": 18}, "mean_difference": -0.0314, "mean_absolute_difference_as_percent_of_the_mean_size": 22.1, "mean_absolute_difference_in_changes_between_members_as_percent_of_their_mean_size": 15.1}, "HSE06 against r²SCAN": {"on_each_member's_sign": {"agree": 8, "disagree": 0, "too_close_to_tell": 6}, "on_each_pair's_order": {"agree": 74, "disagree": 0, "too_close_to_tell": 17}, "mean_difference": -0.035, "mean_absolute_difference_as_percent_of_the_mean_size": 22.6, "mean_absolute_difference_in_changes_between_members_as_percent_of_their_mean_size": 8.7}}}, {"quantity": "the Ga 2p shift of the nearest metal to an H on metal at charge +1, with the hole, in eV", "methods_and_checks": ["Plane-wave PAW DFT in VASP 6.6.1, with the potentials In_d, Ga_d_GW, Zn, O and H, at 450 eV, in a periodic amorphous cell of about 72 metal atoms, made self-consistent at the one k-point (¼, ¼, ¼). Each run begins with a rough one in PBEsol, which in a charged cell gives a BRMIX warning, as it starts from neutral atoms. Every run is a single point at a structure that r²SCAN relaxed in our DFT code, in a cell that a learned potential had quenched. A defect's structure is a minimum from a search about one site. It needn't be the lowest there, nor its charge the stable one. The cell has one defect for about 100 O, and a uniform background cancels any charge. Its O are matched to the perfect film's by the least movement, which also names any vacant site, and a distance from the defect is from the nearest of that site and its H. r²SCAN and LAK are meta-GGAs, and HSE06 is a screened hybrid. A shift is a core electron's binding energy, as XPS sees it, less its element's mean in the perfect cell. An initial-state shift has no hole, and is that of the depth of r²SCAN's 1s level, for the metals too. A shift with the hole comes from the cost in total energy of taking an electron from one atom's O 1s, In 3d, Ga 2p or Zn 2p shell and out of the cell, while the valence electrons relax, without spin, and the atoms and the other core electrons are held. That cost less the 1s level's depth is set against its mean over eight O, or two atoms of that metal, drawn at random from the perfect cell, and the difference is added to the initial-state shift. A defect's cell is aligned with the perfect one on the levels of the half of the atoms that lie furthest from the defect. The atoms described are any hydroxyl's O, the nearest metal to any H on metal and, where electrons are trapped, the nearby metal or pair of metals whose spheres gain most s electrons in r²SCAN. Beside an H, those must also match the metals that hold the electrons in our DFT code. If that leaves no O or no metal, the most changed one is added, which is that within 4 Å whose 1s level the defect moves most, up or down. In, Ga and Zn count as bonded to O within 2.65, 2.35 and 2.5 Å, and to H within 2.45, 2.2 and 2.25, and H to O within 1.3. An initial-state shift can have the wrong sign beside a defect: in our first 450 or so defects, r²SCAN's hole added 0.4 to 1.0 eV at a hydroxyl, and took 0.3 to 1.0 eV from a metal with trapped electrons, 0.2 ± 0.1 from a hydride's metal and 0.1 ± 0.2 from an O beside a vacancy. Beside a charged defect that was alone, with no free carriers, the shifts would be roughly 0.2 eV higher for each positive charge and lower for each negative one, which can be 100% of them, and that isn't added. The few drawn atoms leave the zero of the shifts with a hole unsure by about 0.04 eV, or 8% of a shift of 0.5 eV. In five defects' cells, a cutoff of 600 eV or four k-points moved r²SCAN's shifts by at most 0.01 eV, or 2% of their mean size. Between gases, such shifts were within about 5% of those of PySCF with all electrons, though each metal had only two or three gases. No larger cell was tried, and no second code has repeated a film. Against hydroxyls' measured O 1s shifts in eight crystalline hydroxides and oxyhydroxides, r²SCAN's were 14% (0.16 eV) off on average, mostly too small, which passes our bar of 25%. LAK's and HSE06's were 12% off. In amorphous InGaZnO₄, ZnGa₂O₄ and ZnAl₂O₄, seven separations of O 1s from a metal's line, less the same in that metal's own oxide, were 92% (0.23 eV) off in r²SCAN, which misses that bar, though the sources themselves scatter by 0.1 to 0.3 eV. The shifts of metal–metal bonds in GaSe and InSe had the right sign and were 33% too small, but are too few for a test. No shift at a vacancy or a hydride was checked."], "members": [{"member": "cell 1, site 140, Ga 41 (3 O and 1 H)", "note": "Its form leaves a lasting rearrangement of the film.", "r²SCAN": 0.05, "LAK": 0.05, "HSE06": 0.05}, {"member": "cell 2, site 154, Ga 31 (4 O and 1 H)", "note": "Its form leaves a lasting rearrangement of the film.", "r²SCAN": 0.44, "LAK": 0.48, "HSE06": 0.45}, {"member": "cell 2, site 90, Ga 35 (3 O and 1 H)", "note": "Its form leaves a lasting rearrangement of the film.", "r²SCAN": -0.07, "LAK": -0.07, "HSE06": -0.06}, {"member": "cell 3, site 111, Ga 26 (4 O and 1 H)", "note": "Its form leaves a lasting rearrangement of the film.", "r²SCAN": 0.18, "LAK": 0.24, "HSE06": 0.21}, {"member": "cell 3, site 72, Ga 43 (3 O and 1 H)", "r²SCAN": -0.04, "LAK": -0.04, "HSE06": -0.03}, {"member": "cell 4, site 108, Ga 37 (3 O and 1 H)", "note": "Its form leaves a lasting rearrangement of the film.", "r²SCAN": -0.05, "LAK": -0.09, "HSE06": -0.06}, {"member": "cell 4, site 88, Ga 47 (3 O and 1 H)", "r²SCAN": 0.28, "LAK": 0.26, "HSE06": 0.29}, {"member": "cell 6, site 148, Ga 47 (3 O and 1 H)", "r²SCAN": 0.62, "LAK": 0.61, "HSE06": 0.69}, {"member": "cell 7, site 105, Ga 32 (3 O and 1 H)", "r²SCAN": 0.45, "LAK": 0.47, "HSE06": 0.46}, {"member": "cell 8, site 93, Ga 41 (3 O and 1 H)", "r²SCAN": 0.37, "LAK": 0.35, "HSE06": 0.41}], "agreement": {"margin": 0.05, "all methods": {"on_each_member's_sign": {"agree": 7, "disagree": 0, "too_close_to_tell": 3}, "on_each_pair's_order": {"agree": 38, "disagree": 0, "too_close_to_tell": 7}}, "LAK against r²SCAN": {"on_each_member's_sign": {"agree": 7, "disagree": 0, "too_close_to_tell": 3}, "on_each_pair's_order": {"agree": 40, "disagree": 0, "too_close_to_tell": 5}, "mean_difference": 0.003, "mean_absolute_difference_as_percent_of_the_mean_size": 8.2, "mean_absolute_difference_in_changes_between_members_as_percent_of_their_mean_size": 11.8}, "HSE06 against r²SCAN": {"on_each_member's_sign": {"agree": 7, "disagree": 0, "too_close_to_tell": 3}, "on_each_pair's_order": {"agree": 39, "disagree": 0, "too_close_to_tell": 6}, "mean_difference": 0.018, "mean_absolute_difference_as_percent_of_the_mean_size": 7.8, "mean_absolute_difference_in_changes_between_members_as_percent_of_their_mean_size": 8.4}}}, {"quantity": "the In 3d shift of the nearest metal to an H on metal at charge −1 (with two electrons trapped on metals), with the hole, in eV", "methods_and_checks": ["Plane-wave PAW DFT in VASP 6.6.1, with the potentials In_d, Ga_d_GW, Zn, O and H, at 450 eV, in a periodic amorphous cell of about 72 metal atoms, made self-consistent at the one k-point (¼, ¼, ¼). Each run begins with a rough one in PBEsol, which in a charged cell gives a BRMIX warning, as it starts from neutral atoms. Every run is a single point at a structure that r²SCAN relaxed in our DFT code, in a cell that a learned potential had quenched. A defect's structure is a minimum from a search about one site. It needn't be the lowest there, nor its charge the stable one. The cell has one defect for about 100 O, and a uniform background cancels any charge. Its O are matched to the perfect film's by the least movement, which also names any vacant site, and a distance from the defect is from the nearest of that site and its H. r²SCAN and LAK are meta-GGAs, and HSE06 is a screened hybrid. A shift is a core electron's binding energy, as XPS sees it, less its element's mean in the perfect cell. An initial-state shift has no hole, and is that of the depth of r²SCAN's 1s level, for the metals too. A shift with the hole comes from the cost in total energy of taking an electron from one atom's O 1s, In 3d, Ga 2p or Zn 2p shell and out of the cell, while the valence electrons relax, without spin, and the atoms and the other core electrons are held. That cost less the 1s level's depth is set against its mean over eight O, or two atoms of that metal, drawn at random from the perfect cell, and the difference is added to the initial-state shift. A defect's cell is aligned with the perfect one on the levels of the half of the atoms that lie furthest from the defect. The atoms described are any hydroxyl's O, the nearest metal to any H on metal and, where electrons are trapped, the nearby metal or pair of metals whose spheres gain most s electrons in r²SCAN. Beside an H, those must also match the metals that hold the electrons in our DFT code. If that leaves no O or no metal, the most changed one is added, which is that within 4 Å whose 1s level the defect moves most, up or down. In, Ga and Zn count as bonded to O within 2.65, 2.35 and 2.5 Å, and to H within 2.45, 2.2 and 2.25, and H to O within 1.3. An initial-state shift can have the wrong sign beside a defect: in our first 450 or so defects, r²SCAN's hole added 0.4 to 1.0 eV at a hydroxyl, and took 0.3 to 1.0 eV from a metal with trapped electrons, 0.2 ± 0.1 from a hydride's metal and 0.1 ± 0.2 from an O beside a vacancy. Beside a charged defect that was alone, with no free carriers, the shifts would be roughly 0.2 eV higher for each positive charge and lower for each negative one, which can be 100% of them, and that isn't added. The few drawn atoms leave the zero of the shifts with a hole unsure by about 0.04 eV, or 8% of a shift of 0.5 eV. In five defects' cells, a cutoff of 600 eV or four k-points moved r²SCAN's shifts by at most 0.01 eV, or 2% of their mean size. Between gases, such shifts were within about 5% of those of PySCF with all electrons, though each metal had only two or three gases. No larger cell was tried, and no second code has repeated a film. Against hydroxyls' measured O 1s shifts in eight crystalline hydroxides and oxyhydroxides, r²SCAN's were 14% (0.16 eV) off on average, mostly too small, which passes our bar of 25%. LAK's and HSE06's were 12% off. In amorphous InGaZnO₄, ZnGa₂O₄ and ZnAl₂O₄, seven separations of O 1s from a metal's line, less the same in that metal's own oxide, were 92% (0.23 eV) off in r²SCAN, which misses that bar, though the sources themselves scatter by 0.1 to 0.3 eV. The shifts of metal–metal bonds in GaSe and InSe had the right sign and were 33% too small, but are too few for a test. No shift at a vacancy or a hydride was checked."], "members": [{"member": "cell 3, site 72, In 15 (4 O and 1 H)", "note": "Its form is shallow in r²SCAN, and may ionise in a larger cell. Its form lies over another that a wider search found at its site. Its form is of a sort that in HSE06 is almost never as stable as charge +1, except in Ga-rich films with no In.", "r²SCAN": -0.21, "LAK": -0.22, "HSE06": -0.24}, {"member": "cell 4, site 88, In 20 (5 O and 1 H)", "note": "Its form is shallow in r²SCAN, and may ionise in a larger cell. Its form lies over another that a wider search found at its site. Its form is of a sort that in HSE06 is almost never as stable as charge +1, except in Ga-rich films with no In.", "r²SCAN": -0.29, "LAK": -0.31, "HSE06": -0.33}, {"member": "cell 5, site 127, In 17 (5 O and 1 H)", "note": "Its form lies over another that a wider search found at its site. Its form is of a sort that in HSE06 is almost never as stable as charge +1, except in Ga-rich films with no In.", "r²SCAN": 0.22, "LAK": 0.23, "HSE06": 0.22}, {"member": "cell 6, site 148, In 13 (5 O and 1 H)", "note": "Its form is of a sort that in HSE06 is almost never as stable as charge +1, except in Ga-rich films with no In.", "r²SCAN": 0.23, "LAK": 0.24, "HSE06": 0.23}, {"member": "cell 7, site 105, In 9 (5 O and 1 H)", "note": "Its form is shallow in r²SCAN, and may ionise in a larger cell. Its form lies over another that a wider search found at its site. Its form is of a sort that in HSE06 is almost never as stable as charge +1, except in Ga-rich films with no In.", "r²SCAN": -0.58, "LAK": -0.57, "HSE06": -0.6}, {"member": "cell 8, site 166, In 16 (5 O and 1 H)", "note": "Its form is of a sort that in HSE06 is almost never as stable as charge +1, except in Ga-rich films with no In.", "r²SCAN": 0.01, "LAK": 0.03, "HSE06": 0.0}], "agreement": {"margin": 0.05, "all methods": {"on_each_member's_sign": {"agree": 5, "disagree": 0, "too_close_to_tell": 1}, "on_each_pair's_order": {"agree": 14, "disagree": 0, "too_close_to_tell": 1}}, "LAK against r²SCAN": {"on_each_member's_sign": {"agree": 5, "disagree": 0, "too_close_to_tell": 1}, "on_each_pair's_order": {"agree": 14, "disagree": 0, "too_close_to_tell": 1}, "mean_difference": 0.00333, "mean_absolute_difference_as_percent_of_the_mean_size": 5.2, "mean_absolute_difference_in_changes_between_members_as_percent_of_their_mean_size": 4.5}, "HSE06 against r²SCAN": {"on_each_member's_sign": {"agree": 5, "disagree": 0, "too_close_to_tell": 1}, "on_each_pair's_order": {"agree": 14, "disagree": 0, "too_close_to_tell": 1}, "mean_difference": -0.0167, "mean_absolute_difference_as_percent_of_the_mean_size": 6.5, "mean_absolute_difference_in_changes_between_members_as_percent_of_their_mean_size": 5.2}}}]}